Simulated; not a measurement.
{"material": "Mo in Ir at 600 K", "family": "solutes at the grain boundaries of liners, plugs and other chip metals", "design": {"metal": "Ir", "solute": "Mo", "kelvin": 600}, "subject": "A solute's segregation to high-angle grain boundaries of a metal", "method": "The DFT code: r²SCAN with PAW at 420 eV and Gaussian smearing of 0.2 eV, extrapolated to none, with spin where the host is Co, and a starting spin on solutes that may keep one. One solute lies in a crystal of 96 to 128 atoms, or at one of three high-angle boundaries in a periodic bicrystal of 80 to 112. The learned potential PET-OMat (or PET-MAD, for Ti, and for O and F in Co, Mo and W) picks up to four sites at each, and DFT relaxes them. The boundaries' widths, the harmonic vibrations and the thermal expansion come from such a potential. White and Coghlan's isotherm combines the sites. Each energy is corrected, from DFT's stress, for the strain that the cell would release if the grain could swell or the boundary widen. The boundary's stiffness is the potential's.", "check_against_measurements": {"summary": "No usable free energy of one solute was found measured in any of these metals, so the checks are on others. On fourteen pairs in Cu, Ni, Al, Pt and Nb, the change between two solutes was 0.28 eV off, against 0.46 for predicting no change, and on ten in Fe it was 0.55 against 0.35, mostly since P and S were 1.1 and 0.7 eV too strong, with nearly every large change in the right direction. The measured values were about 0.6 of ours, so the error grows with the strength. Four pairs in hcp metals were checked, which is too few for a verdict. Ca and Y in Mg (−0.37 and −0.25 eV) were near the −0.32 and −0.27 that we derived from single boundaries' profiles (Mouhib 2024, whose own value from the peak is about −0.16, and Robson 2016). Co and Cr in Zr were too strong by 1.2 and 0.5 eV, against tracer diffusion's −0.07 and 0 (Corvalán Moya 2007), and the cause is unchecked. In an as-grown Ru film, which needn't be at equilibrium, one impurity that segregates in our calculation wasn't enriched at the boundaries (Wang and co-workers). Nothing checks the deepest site or the added volume, and the clean boundaries' energies, which the reports print, failed a check against hot metals, by threefold in W and Mo.", "properties": {"free energy of segregation to the boundaries": {"bar": "unchecked", "least_change_taken_as_resolved": "0.7 eV"}}, "failed": {"a clean boundary's energy": "an error in a change of 0.60 in the logarithm, against a bar of 0.30 and 0.50 for predicting no change"}}, "limits": "Three ordered boundaries stand for a polycrystal's. The sites fill independently, so solutes neither attract nor repel one another, beyond their own images 5 to 10 Å away. Whether the solute would dissolve or precipitate isn't tested. A site is set aside if the boundary rebuilds around it and stays so without the solute. In the small cell one grain can slide about 1 Å towards a solute. Such sites are kept, and their number is rough. A solute with no preference comes out near −0.05 eV, since the sites that are counted can make several monolayers. The boundaries in Ti, hcp Co and Au include twins or other boundaries of low energy, since some that are more general rebuild in the potential. r²SCAN in the DFT code gives hcp Co a fault of −75 mJ/m², against a measured 27 (Korner 1983), and magnetises Pd, which is held nonmagnetic here. The causes are unchecked. A solute with spin starts from one state in each cell, and no lower one is sought. In test cells of non-magnetic metals, of which only Cu's had a grain boundary, other starts lowered none by more than 0.13 eV, except Co in Au (0.7 eV). At the twist boundaries of Ti and hcp Co, the k-mesh lacks some of the cell's symmetry along its long axis, which the DFT code may warn of. The effect wasn't measured.", "values": [{"property": "volume that one dissolved atom adds", "value": 0.949, "unit": "Å³"}, {"property": "free energy of segregation to the boundaries", "value": -0.175, "unit": "eV"}, {"property": "segregation energy at the deepest site that was calculated", "value": -0.265, "unit": "eV"}], "free_energy_of_segregation_eV_by_kelvin": {"400": -0.193, "500": -0.183, "600": -0.175, "700": -0.167, "800": -0.16, "900": -0.154}, "report": "Ir is fcc here, with a = 3.844 Å and a bulk modulus of 377 GPa.\nIn the grain, Mo (in place of one Ir, 12 neighbours at 2.70 Å and the next at 3.84) changes the volume by +0.95 Å³, or +7% of one Ir atom's. The learned potential PET-OMat relaxed that cell, and r²SCAN relaxed it further.\nThe energy to move one Mo from the grain to each site, without vibrations, so that a negative one attracts it. The learned potential PET-OMat picked and first relaxed these sites, and r²SCAN in the DFT code relaxed them further wherever its forces asked for that. A site's number names a place in that clean boundary, and is the same for every solute in this metal. Its count can take in other sites that are nearly alike.\n  Σ5(210) tilt, clean 1.67 J/m² at 0 K:\n    -0.15 eV, counted as 6.1 sites/nm² (in place of one Ir, 0.1 Å from site 7, 12 neighbours at 2.57–2.80 Å and the next at 3.73)\n    -0.09 eV, counted as 6.1 sites/nm² (in place of one Ir, 0.1 Å from site 6, 12 neighbours at 2.60–2.86 Å and the next at 3.74)\n    +0.06 eV, counted as 6.1 sites/nm² (in place of one Ir, 0.1 Å from site 8, with like sites only 2.69 Å apart, 12 neighbours at 2.64–2.74 Å and the next at 3.77)\n  Σ9(221) tilt, clean 1.33 J/m² at 0 K:\n    -0.27 eV, counted as 9.0 sites/nm² (in place of one Ir, 0.1 Å from site 6, with like sites only 2.70 Å apart, 12 neighbours at 2.63–2.76 Å and the next at 3.78)\n    +0.02 eV, counted as 9.0 sites/nm² (in place of one Ir, 0.2 Å from site 2, with like sites only 2.72 Å apart, 11 neighbours at 2.55–3.13 Å and the next at 3.72)\n    +0.06 eV, counted as 9.0 sites/nm² (in place of one Ir, 0.0 Å from site 5, with like sites only 2.72 Å apart, 12 neighbours at 2.65–2.73 Å and the next at 3.79)\n  Σ5(100) twist, clean 1.35 J/m² at 0 K:\n    -0.22 eV, counted as 21.7 sites/nm² (in place of one Ir, 0.1 Å from site 3, with like sites only 2.70 Å apart, 12 neighbours at 2.62–2.79 Å and the next at 3.80)\n    +0.17 eV, counted as 5.4 sites/nm² (in place of one Ir, 0.1 Å from site 2, 12 neighbours at 2.74–2.87 Å and the next at 3.82)\n    +0.29 eV, counted as 2.7 sites/nm² (in place of one Ir, 0.0 Å from site 4, 12 neighbours at 2.70–2.71 Å and the next at 3.81)\nTo the three boundaries together, at 600 K and a quarter of a monolayer, the free energy of segregation is -0.17 eV. It would be -0.21 without the vibrations and thermal expansion, which are the learned potential's, on the structures that it relaxed.\nThe isotherm gives every solute a lone atom's energy, even on neighbouring sites. If only every second one could fill where like sites are marked as close, and no site but those listed, the free energy would be -0.14 eV.", "cells": [{"cell": "clean grain", "k_mesh": [6, 6, 6], "energy_eV": -1290461.7079003535, "stress_GPa": [[-0.1337, -0.0, -0.0], [-0.0, -0.1337, 0.0], [-0.0, 0.0, -0.1337]], "total_site_moment_bohr_magnetons": 0.0, "start_made_by": "the ideal lattice", "start_angstrom": {"symbols": ["Ir", "Ir", "Ir", "Ir", "Ir", "Ir", "Ir", "Ir", "Ir", "Ir", "Ir", "Ir", "Ir", "Ir", "Ir", "Ir", "Ir", "Ir", "Ir", "Ir", "Ir", "Ir", "Ir", "Ir", "Ir", "Ir", "Ir", "Ir", "Ir", "Ir", "Ir", "Ir", "Ir", "Ir", "Ir", "Ir", "Ir", "Ir", "Ir", "Ir", "Ir", "Ir", "Ir", "Ir", "Ir", "Ir", "Ir", "Ir", "Ir", "Ir", "Ir", "Ir", "Ir", "Ir", "Ir", "Ir", "Ir", "Ir", "Ir", "Ir", "Ir", "Ir", "Ir", "Ir", "Ir", "Ir", "Ir", "Ir", "Ir", "Ir", "Ir", "Ir", "Ir", "Ir", "Ir", "Ir", "Ir", "Ir", "Ir", "Ir", "Ir", "Ir", "Ir", "Ir", "Ir", "Ir", "Ir", "Ir", "Ir", "Ir", "Ir", "Ir", "Ir", "Ir", "Ir", "Ir", "Ir", "Ir", "Ir", "Ir", "Ir", "Ir", "Ir", "Ir", "Ir", "Ir", "Ir", "Ir"], "cell": [[11.5329, 0.0, 0.0], [0.0, 11.5329, 0.0], [0.0, 0.0, 11.5329]], "positions": [[0.0, 0.0, 0.0], [0.0, 1.92215, 1.92215], [1.92215, 0.0, 1.92215], [1.92215, 1.92215, 0.0], [0.0, 0.0, 3.8443], [0.0, 1.92215, 5.76645], [1.92215, 0.0, 5.76645], [1.92215, 1.92215, 3.8443], [0.0, 0.0, 7.6886], [0.0, 1.92215, 9.61075], [1.92215, 0.0, 9.61075], [1.92215, 1.92215, 7.6886], [0.0, 3.8443, 0.0], [0.0, 5.76645, 1.92215], [1.92215, 3.8443, 1.92215], [1.92215, 5.76645, 0.0], [0.0, 3.8443, 3.8443], [0.0, 5.76645, 5.76645], [1.92215, 3.8443, 5.76645], [1.92215, 5.76645, 3.8443], [0.0, 3.8443, 7.6886], [0.0, 5.76645, 9.61075], [1.92215, 3.8443, 9.61075], [1.92215, 5.76645, 7.6886], [0.0, 7.6886, 0.0], [0.0, 9.61075, 1.92215], [1.92215, 7.6886, 1.92215], [1.92215, 9.61075, 0.0], [0.0, 7.6886, 3.8443], [0.0, 9.61075, 5.76645], [1.92215, 7.6886, 5.76645], [1.92215, 9.61075, 3.8443], [0.0, 7.6886, 7.6886], [0.0, 9.61075, 9.61075], [1.92215, 7.6886, 9.61075], [1.92215, 9.61075, 7.6886], [3.8443, 0.0, 0.0], [3.8443, 1.92215, 1.92215], [5.76645, 0.0, 1.92215], [5.76645, 1.92215, 0.0], [3.8443, 0.0, 3.8443], [3.8443, 1.92215, 5.76645], [5.76645, 0.0, 5.76645], [5.76645, 1.92215, 3.8443], [3.8443, 0.0, 7.6886], [3.8443, 1.92215, 9.61075], [5.76645, 0.0, 9.61075], [5.76645, 1.92215, 7.6886], [3.8443, 3.8443, 0.0], [3.8443, 5.76645, 1.92215], [5.76645, 3.8443, 1.92215], [5.76645, 5.76645, 0.0], [3.8443, 3.8443, 3.8443], [3.8443, 5.76645, 5.76645], [5.76645, 3.8443, 5.76645], [5.76645, 5.76645, 3.8443], [3.8443, 3.8443, 7.6886], [3.8443, 5.76645, 9.61075], [5.76645, 3.8443, 9.61075], [5.76645, 5.76645, 7.6886], [3.8443, 7.6886, 0.0], [3.8443, 9.61075, 1.92215], [5.76645, 7.6886, 1.92215], [5.76645, 9.61075, 0.0], [3.8443, 7.6886, 3.8443], [3.8443, 9.61075, 5.76645], [5.76645, 7.6886, 5.76645], [5.76645, 9.61075, 3.8443], [3.8443, 7.6886, 7.6886], [3.8443, 9.61075, 9.61075], [5.76645, 7.6886, 9.61075], [5.76645, 9.61075, 7.6886], [7.6886, 0.0, 0.0], [7.6886, 1.92215, 1.92215], [9.61075, 0.0, 1.92215], [9.61075, 1.92215, 0.0], [7.6886, 0.0, 3.8443], [7.6886, 1.92215, 5.76645], [9.61075, 0.0, 5.76645], [9.61075, 1.92215, 3.8443], [7.6886, 0.0, 7.6886], [7.6886, 1.92215, 9.61075], [9.61075, 0.0, 9.61075], [9.61075, 1.92215, 7.6886], [7.6886, 3.8443, 0.0], [7.6886, 5.76645, 1.92215], [9.61075, 3.8443, 1.92215], [9.61075, 5.76645, 0.0], [7.6886, 3.8443, 3.8443], [7.6886, 5.76645, 5.76645], [9.61075, 3.8443, 5.76645], [9.61075, 5.76645, 3.8443], [7.6886, 3.8443, 7.6886], [7.6886, 5.76645, 9.61075], [9.61075, 3.8443, 9.61075], [9.61075, 5.76645, 7.6886], [7.6886, 7.6886, 0.0], [7.6886, 9.61075, 1.92215], [9.61075, 7.6886, 1.92215], [9.61075, 9.61075, 0.0], [7.6886, 7.6886, 3.8443], [7.6886, 9.61075, 5.76645], [9.61075, 7.6886, 5.76645], [9.61075, 9.61075, 3.8443], [7.6886, 7.6886, 7.6886], [7.6886, 9.61075, 9.61075], [9.61075, 7.6886, 9.61075], [9.61075, 9.61075, 7.6886]]}, "relaxed_by_dft_angstrom": {"symbols": ["Ir", "Ir", "Ir", "Ir", "Ir", "Ir", "Ir", "Ir", "Ir", "Ir", "Ir", "Ir", "Ir", "Ir", "Ir", "Ir", "Ir", "Ir", "Ir", "Ir", "Ir", "Ir", "Ir", "Ir", "Ir", "Ir", "Ir", "Ir", "Ir", "Ir", "Ir", "Ir", "Ir", "Ir", "Ir", "Ir", "Ir", "Ir", "Ir", "Ir", "Ir", "Ir", "Ir", "Ir", "Ir", "Ir", "Ir", "Ir", "Ir", "Ir", "Ir", "Ir", "Ir", "Ir", "Ir", "Ir", "Ir", "Ir", "Ir", "Ir", "Ir", "Ir", "Ir", "Ir", "Ir", "Ir", "Ir", "Ir", "Ir", "Ir", "Ir", "Ir", "Ir", "Ir", "Ir", "Ir", "Ir", "Ir", "Ir", "Ir", "Ir", "Ir", "Ir", "Ir", "Ir", "Ir", "Ir", "Ir", "Ir", "Ir", "Ir", "Ir", "Ir", "Ir", "Ir", "Ir", "Ir", "Ir", "Ir", "Ir", "Ir", "Ir", "Ir", "Ir", "Ir", "Ir", "Ir", "Ir"], "cell": [[11.5329, 0.0, 0.0], [0.0, 11.5329, 0.0], [0.0, 0.0, 11.5329]], "positions": [[-0.0, -0.0, -0.0], [-0.0, 1.92215, 1.92215], [1.92215, -0.0, 1.92215], [1.92215, 1.92215, -0.0], [-0.0, -0.0, 3.8443], [-0.0, 1.92215, 5.76645], [1.92215, -0.0, 5.76645], [1.92215, 1.92215, 3.8443], [-0.0, -0.0, 7.6886], [-0.0, 1.92215, 9.61075], [1.92215, -0.0, 9.61075], [1.92215, 1.92215, 7.6886], [-0.0, 3.8443, -0.0], [-0.0, 5.76645, 1.92215], [1.92215, 3.8443, 1.92215], [1.92215, 5.76645, -0.0], [-0.0, 3.8443, 3.8443], [-0.0, 5.76645, 5.76645], [1.92215, 3.8443, 5.76645], [1.92215, 5.76645, 3.8443], [-0.0, 3.8443, 7.6886], [-0.0, 5.76645, 9.61075], [1.92215, 3.8443, 9.61075], [1.92215, 5.76645, 7.6886], [-0.0, 7.6886, -0.0], [-0.0, 9.61075, 1.92215], [1.92215, 7.6886, 1.92215], [1.92215, 9.61075, -0.0], [-0.0, 7.6886, 3.8443], [-0.0, 9.61075, 5.76645], [1.92215, 7.6886, 5.76645], [1.92215, 9.61075, 3.8443], [-0.0, 7.6886, 7.6886], [-0.0, 9.61075, 9.61075], [1.92215, 7.6886, 9.61075], [1.92215, 9.61075, 7.6886], [3.8443, -0.0, -0.0], [3.8443, 1.92215, 1.92215], [5.76645, -0.0, 1.92215], [5.76645, 1.92215, -0.0], [3.8443, -0.0, 3.8443], [3.8443, 1.92215, 5.76645], [5.76645, -0.0, 5.76645], [5.76645, 1.92215, 3.8443], [3.8443, -0.0, 7.6886], [3.8443, 1.92215, 9.61075], [5.76645, -0.0, 9.61075], [5.76645, 1.92215, 7.6886], [3.8443, 3.8443, -0.0], [3.8443, 5.76645, 1.92215], [5.76645, 3.8443, 1.92215], [5.76645, 5.76645, -0.0], [3.8443, 3.8443, 3.8443], [3.8443, 5.76645, 5.76645], [5.76645, 3.8443, 5.76645], [5.76645, 5.76645, 3.8443], [3.8443, 3.8443, 7.6886], [3.8443, 5.76645, 9.61075], [5.76645, 3.8443, 9.61075], [5.76645, 5.76645, 7.6886], [3.8443, 7.6886, -0.0], [3.8443, 9.61075, 1.92215], [5.76645, 7.6886, 1.92215], [5.76645, 9.61075, -0.0], [3.8443, 7.6886, 3.8443], [3.8443, 9.61075, 5.76645], [5.76645, 7.6886, 5.76645], [5.76645, 9.61075, 3.8443], [3.8443, 7.6886, 7.6886], [3.8443, 9.61075, 9.61075], [5.76645, 7.6886, 9.61075], [5.76645, 9.61075, 7.6886], [7.6886, -0.0, -0.0], [7.6886, 1.92215, 1.92215], [9.61075, -0.0, 1.92215], [9.61075, 1.92215, -0.0], [7.6886, -0.0, 3.8443], [7.6886, 1.92215, 5.76645], [9.61075, -0.0, 5.76645], [9.61075, 1.92215, 3.8443], [7.6886, -0.0, 7.6886], [7.6886, 1.92215, 9.61075], [9.61075, -0.0, 9.61075], [9.61075, 1.92215, 7.6886], [7.6886, 3.8443, -0.0], [7.6886, 5.76645, 1.92215], [9.61075, 3.8443, 1.92215], [9.61075, 5.76645, -0.0], [7.6886, 3.8443, 3.8443], [7.6886, 5.76645, 5.76645], [9.61075, 3.8443, 5.76645], [9.61075, 5.76645, 3.8443], [7.6886, 3.8443, 7.6886], [7.6886, 5.76645, 9.61075], [9.61075, 3.8443, 9.61075], [9.61075, 5.76645, 7.6886], [7.6886, 7.6886, -0.0], [7.6886, 9.61075, 1.92215], [9.61075, 7.6886, 1.92215], [9.61075, 9.61075, -0.0], [7.6886, 7.6886, 3.8443], [7.6886, 9.61075, 5.76645], [9.61075, 7.6886, 5.76645], [9.61075, 9.61075, 3.8443], [7.6886, 7.6886, 7.6886], [7.6886, 9.61075, 9.61075], [9.61075, 7.6886, 9.61075], [9.61075, 9.61075, 7.6886]]}}, {"cell": "grain with one Mo", "site": "in place of one Ir, 12 neighbours at 2.70 Å and the next at 3.84", "energy_from_the_grain_eV": 0.0, "k_mesh": [6, 6, 6], "energy_eV": -1283481.8707176875, "stress_GPa": [[-0.3671, -0.0, -0.0], [-0.0, -0.3671, -0.0], [-0.0, -0.0, -0.3671]], "total_site_moment_bohr_magnetons": 0.0, "start_made_by": "relaxation in the learned potential PET-OMat", "start_angstrom": {"symbols": ["Mo", "Ir", "Ir", "Ir", "Ir", "Ir", "Ir", "Ir", "Ir", "Ir", "Ir", "Ir", "Ir", "Ir", "Ir", "Ir", "Ir", "Ir", "Ir", "Ir", "Ir", "Ir", "Ir", "Ir", "Ir", "Ir", "Ir", "Ir", "Ir", "Ir", "Ir", "Ir", "Ir", "Ir", "Ir", "Ir", "Ir", "Ir", "Ir", "Ir", "Ir", "Ir", "Ir", "Ir", "Ir", "Ir", "Ir", "Ir", "Ir", "Ir", "Ir", "Ir", "Ir", "Ir", "Ir", "Ir", "Ir", "Ir", "Ir", "Ir", "Ir", "Ir", "Ir", "Ir", "Ir", "Ir", "Ir", "Ir", "Ir", "Ir", "Ir", "Ir", "Ir", "Ir", "Ir", "Ir", "Ir", "Ir", "Ir", "Ir", "Ir", "Ir", "Ir", "Ir", "Ir", "Ir", "Ir", "Ir", "Ir", "Ir", "Ir", "Ir", "Ir", "Ir", "Ir", "Ir", "Ir", "Ir", "Ir", "Ir", "Ir", "Ir", "Ir", "Ir", "Ir", "Ir", "Ir", "Ir"], "cell": [[11.5329, 0.0, 0.0], [0.0, 11.5329, 0.0], [0.0, 0.0, 11.5329]], "positions": [[0.001142, 0.002503, 0.005775], [0.001142, 1.912095, 1.915367], [1.910733, 0.002503, 1.915367], [1.910733, 1.912095, 0.005775], [0.001142, 0.002503, 3.850834], [0.001142, 1.923864, 5.772225], [1.922503, 0.002503, 5.772225], [1.922915, 1.924277, 3.84673], [0.001142, 0.002503, 7.693616], [0.001142, 1.912095, 9.629083], [1.910733, 0.002503, 9.629083], [1.922915, 1.924277, 7.69772], [0.001142, 3.847562, 0.005775], [0.001142, 5.768953, 1.927136], [1.922915, 3.843458, 1.927549], [1.922503, 5.768953, 0.005775], [0.001142, 3.863698, 3.86697], [0.001142, 5.768953, 5.772225], [1.927073, 3.844812, 5.772225], [1.927073, 5.768953, 3.848084], [0.001142, 3.863698, 7.67748], [0.001142, 5.768953, 9.617314], [1.922915, 3.843458, 9.616902], [1.927073, 5.768953, 7.696366], [0.001142, 7.690344, 0.005775], [0.001142, 9.625811, 1.915367], [1.922915, 7.694449, 1.927549], [1.910733, 9.625811, 0.005775], [0.001142, 7.674208, 3.86697], [0.001142, 9.614042, 5.772225], [1.927073, 7.693094, 5.772225], [1.922915, 9.61363, 3.84673], [0.001142, 7.674208, 7.67748], [0.001142, 9.625811, 9.629083], [1.922915, 7.694449, 9.616902], [1.922915, 9.61363, 7.69772], [3.846201, 0.002503, 0.005775], [3.842096, 1.924277, 1.927549], [5.767592, 0.002503, 1.927136], [5.767592, 1.923864, 0.005775], [3.862337, 0.002503, 3.86697], [3.843451, 1.928435, 5.772225], [5.767592, 0.002503, 5.772225], [5.767592, 1.928435, 3.848084], [3.862337, 0.002503, 7.67748], [3.842096, 1.924277, 9.616902], [5.767592, 0.002503, 9.617314], [5.767592, 1.928435, 7.696366], [3.862337, 3.863698, 0.005775], [3.843451, 5.768953, 1.931707], [5.767592, 3.844812, 1.931707], [5.767592, 5.768953, 0.005775], [3.844046, 3.845408, 3.84868], [3.847216, 5.768953, 5.772225], [5.767592, 3.848578, 5.772225], [5.767592, 5.768953, 3.85185], [3.844046, 3.845408, 7.69577], [3.843451, 5.768953, 9.612744], [5.767592, 3.844812, 9.612744], [5.767592, 5.768953, 7.6926], [3.862337, 7.674208, 0.005775], [3.842096, 9.61363, 1.927549], [5.767592, 7.693094, 1.931707], [5.767592, 9.614042, 0.005775], [3.844046, 7.692498, 3.84868], [3.843451, 9.609472, 5.772225], [5.767592, 7.689328, 5.772225], [5.767592, 9.609472, 3.848084], [3.844046, 7.692498, 7.69577], [3.842096, 9.61363, 9.616902], [5.767592, 7.693094, 9.612744], [5.767592, 9.609472, 7.696366], [7.688982, 0.002503, 0.005775], [7.693087, 1.924277, 1.927549], [9.62445, 0.002503, 1.915367], [9.62445, 1.912095, 0.005775], [7.672846, 0.002503, 3.86697], [7.691733, 1.928435, 5.772225], [9.612681, 0.002503, 5.772225], [9.612268, 1.924277, 3.84673], [7.672846, 0.002503, 7.67748], [7.693087, 1.924277, 9.616902], [9.62445, 0.002503, 9.629083], [9.612268, 1.924277, 7.69772], [7.672846, 3.863698, 0.005775], [7.691733, 5.768953, 1.931707], [9.612268, 3.843458, 1.927549], [9.612681, 5.768953, 0.005775], [7.691137, 3.845408, 3.84868], [7.687967, 5.768953, 5.772225], [9.60811, 3.844812, 5.772225], [9.60811, 5.768953, 3.848084], [7.691137, 3.845408, 7.69577], [7.691733, 5.768953, 9.612744], [9.612268, 3.843458, 9.616902], [9.60811, 5.768953, 7.696366], [7.672846, 7.674208, 0.005775], [7.693087, 9.61363, 1.927549], [9.612268, 7.694449, 1.927549], [9.62445, 9.625811, 0.005775], [7.691137, 7.692498, 3.84868], [7.691733, 9.609472, 5.772225], [9.60811, 7.693094, 5.772225], [9.612268, 9.61363, 3.84673], [7.691137, 7.692498, 7.69577], [7.693087, 9.61363, 9.616902], [9.612268, 7.694449, 9.616902], [9.612268, 9.61363, 7.69772]]}, "relaxed_by_dft_angstrom": {"symbols": ["Mo", "Ir", "Ir", "Ir", "Ir", "Ir", "Ir", "Ir", "Ir", "Ir", "Ir", "Ir", "Ir", "Ir", "Ir", "Ir", "Ir", "Ir", "Ir", "Ir", "Ir", "Ir", "Ir", "Ir", "Ir", "Ir", "Ir", "Ir", "Ir", "Ir", "Ir", "Ir", "Ir", "Ir", "Ir", "Ir", "Ir", "Ir", "Ir", "Ir", "Ir", "Ir", "Ir", "Ir", "Ir", "Ir", "Ir", "Ir", "Ir", "Ir", "Ir", "Ir", "Ir", "Ir", "Ir", "Ir", "Ir", "Ir", "Ir", "Ir", "Ir", "Ir", "Ir", "Ir", "Ir", "Ir", "Ir", "Ir", "Ir", "Ir", "Ir", "Ir", "Ir", "Ir", "Ir", "Ir", "Ir", "Ir", "Ir", "Ir", "Ir", "Ir", "Ir", "Ir", "Ir", "Ir", "Ir", "Ir", "Ir", "Ir", "Ir", "Ir", "Ir", "Ir", "Ir", "Ir", "Ir", "Ir", "Ir", "Ir", "Ir", "Ir", "Ir", "Ir", "Ir", "Ir", "Ir", "Ir"], "cell": [[11.5329, 0.0, 0.0], [0.0, 11.5329, 0.0], [0.0, 0.0, 11.5329]], "positions": [[0.001142, 0.002503, 0.005775], [0.001142, 1.91409, 1.917362], [1.912729, 0.002503, 1.917362], [1.912729, 1.91409, 0.005775], [0.001142, 0.002503, 3.849665], [0.001142, 1.922231, 5.772225], [1.92087, 0.002503, 5.772225], [1.923167, 1.924529, 3.846635], [0.001142, 0.002503, 7.694785], [0.001142, 1.91409, 9.627088], [1.912729, 0.002503, 9.627088], [1.923167, 1.924529, 7.697815], [0.001142, 3.846393, 0.005775], [0.001142, 5.768953, 1.925503], [1.923167, 3.843363, 1.927801], [1.92087, 5.768953, 0.005775], [0.001142, 3.864627, 3.867899], [0.001142, 5.768953, 5.772225], [1.926333, 3.844845, 5.772225], [1.926333, 5.768953, 3.848117], [0.001142, 3.864627, 7.676552], [0.001142, 5.768953, 9.618947], [1.923167, 3.843363, 9.616649], [1.926333, 5.768953, 7.696333], [0.001142, 7.691513, 0.005775], [0.001142, 9.623816, 1.917362], [1.923167, 7.694543, 1.927801], [1.912729, 9.623816, 0.005775], [0.001142, 7.67328, 3.867899], [0.001142, 9.615675, 5.772225], [1.926333, 7.693061, 5.772225], [1.923167, 9.613377, 3.846635], [0.001142, 7.67328, 7.676552], [0.001142, 9.623816, 9.627088], [1.923167, 7.694543, 9.616649], [1.923167, 9.613377, 7.697815], [3.845032, 0.002503, 0.005775], [3.842002, 1.924529, 1.927801], [5.767592, 0.002503, 1.925503], [5.767592, 1.922231, 0.005775], [3.863265, 0.002503, 3.867899], [3.843484, 1.927695, 5.772225], [5.767592, 0.002503, 5.772225], [5.767592, 1.927695, 3.848117], [3.863265, 0.002503, 7.676552], [3.842002, 1.924529, 9.616649], [5.767592, 0.002503, 9.618947], [5.767592, 1.927695, 7.696333], [3.863265, 3.864627, 0.005775], [3.843484, 5.768953, 1.930967], [5.767592, 3.844845, 1.930967], [5.767592, 5.768953, 0.005775], [3.843742, 3.845104, 3.848376], [3.847275, 5.768953, 5.772225], [5.767592, 3.848636, 5.772225], [5.767592, 5.768953, 3.851908], [3.843742, 3.845104, 7.696075], [3.843484, 5.768953, 9.613483], [5.767592, 3.844845, 9.613483], [5.767592, 5.768953, 7.692542], [3.863265, 7.67328, 0.005775], [3.842002, 9.613377, 1.927801], [5.767592, 7.693061, 1.930967], [5.767592, 9.615675, 0.005775], [3.843742, 7.692803, 3.848376], [3.843484, 9.610211, 5.772225], [5.767592, 7.68927, 5.772225], [5.767592, 9.610211, 3.848117], [3.843742, 7.692803, 7.696075], [3.842002, 9.613377, 9.616649], [5.767592, 7.693061, 9.613483], [5.767592, 9.610211, 7.696333], [7.690152, 0.002503, 0.005775], [7.693182, 1.924529, 1.927801], [9.622454, 0.002503, 1.917362], [9.622454, 1.91409, 0.005775], [7.671918, 0.002503, 3.867899], [7.6917, 1.927695, 5.772225], [9.614313, 0.002503, 5.772225], [9.612016, 1.924529, 3.846635], [7.671918, 0.002503, 7.676552], [7.693182, 1.924529, 9.616649], [9.622454, 0.002503, 9.627088], [9.612016, 1.924529, 7.697815], [7.671918, 3.864627, 0.005775], [7.6917, 5.768953, 1.930967], [9.612016, 3.843363, 1.927801], [9.614313, 5.768953, 0.005775], [7.691441, 3.845104, 3.848376], [7.687909, 5.768953, 5.772225], [9.60885, 3.844845, 5.772225], [9.60885, 5.768953, 3.848117], [7.691441, 3.845104, 7.696075], [7.6917, 5.768953, 9.613483], [9.612016, 3.843363, 9.616649], [9.60885, 5.768953, 7.696333], [7.671918, 7.67328, 0.005775], [7.693182, 9.613377, 1.927801], [9.612016, 7.694543, 1.927801], [9.622454, 9.623816, 0.005775], [7.691441, 7.692803, 3.848376], [7.6917, 9.610211, 5.772225], [9.60885, 7.693061, 5.772225], [9.612016, 9.613377, 3.846635], [7.691441, 7.692803, 7.696075], [7.693182, 9.613377, 9.616649], [9.612016, 7.694543, 9.616649], [9.612016, 9.613377, 7.697815]]}}, {"cell": "clean Σ5(210) tilt boundary", "k_mesh": [4, 4, 2], "energy_eV": -1051473.5005912539, "stress_GPa": [[4.3526, 0.0093, -0.1325], [0.0093, 4.9771, -0.5506], [-0.1325, -0.5506, -0.8542]], "total_site_moment_bohr_magnetons": 0.0, "start_made_by": "relaxation in the learned potential PET-OMat", "start_angstrom": {"symbols": ["Ir", "Ir", "Ir", "Ir", "Ir", "Ir", "Ir", "Ir", "Ir", "Ir", "Ir", "Ir", "Ir", "Ir", "Ir", "Ir", "Ir", "Ir", "Ir", "Ir", "Ir", "Ir", "Ir", "Ir", "Ir", "Ir", "Ir", "Ir", "Ir", "Ir", "Ir", "Ir", "Ir", "Ir", "Ir", "Ir", "Ir", "Ir", "Ir", "Ir", "Ir", "Ir", "Ir", "Ir", "Ir", "Ir", "Ir", "Ir", "Ir", "Ir", "Ir", "Ir", "Ir", "Ir", "Ir", "Ir", "Ir", "Ir", "Ir", "Ir", "Ir", "Ir", "Ir", "Ir", "Ir", "Ir", "Ir", "Ir", "Ir", "Ir", "Ir", "Ir", "Ir", "Ir", "Ir", "Ir", "Ir", "Ir", "Ir", "Ir", "Ir", "Ir", "Ir", "Ir", "Ir", "Ir", "Ir", "Ir"], "cell": [[7.6886, 0.0, 0.0], [0.0, 8.596116, 0.0], [1.890114, -0.787977, 19.69206]], "positions": [[5.745089, 3.503248, 15.555771], [5.747424, 0.955729, 16.19717], [3.823644, 2.66085, 17.117439], [3.823365, 0.11737, 18.029207], [5.74536, 1.806899, 18.804414], [9.588914, -0.77176, 19.70333], [1.931605, 1.735617, 0.910186], [3.853599, 3.425146, 1.685393], [3.85332, 0.881667, 2.597161], [1.929541, 2.586787, 3.51743], [1.931875, 0.039269, 4.158829], [3.830864, 1.742707, 14.346239], [5.760221, 3.463011, 13.145209], [1.914911, 0.926556, 12.472252], [3.837182, 2.613787, 11.614304], [3.838353, 0.076797, 10.681749], [1.916332, 1.771258, 9.8573], [3.838612, 3.46572, 9.032851], [3.839782, 0.92873, 8.100296], [5.762053, 2.61596, 7.242348], [1.916743, 0.079505, 6.569391], [3.8461, 1.79981, 5.368361], [7.667239, 7.801306, 15.555771], [7.669574, 5.253787, 16.19717], [5.745794, 6.958908, 17.117439], [5.745515, 4.415428, 18.029207], [7.66751, 6.104957, 18.804414], [3.822464, 3.526299, 19.70333], [3.853755, 6.033675, 0.910186], [5.775749, 7.723204, 1.685393], [5.77547, 5.179725, 2.597161], [3.851691, 6.884845, 3.51743], [3.854025, 4.337327, 4.158829], [5.753014, 6.040765, 14.346239], [7.682371, 7.761069, 13.145209], [3.837061, 5.224614, 12.472252], [5.759332, 6.911845, 11.614304], [5.760503, 4.374855, 10.681749], [3.838482, 6.069316, 9.8573], [5.760762, 7.763778, 9.032851], [5.761932, 5.226788, 8.100296], [7.684203, 6.914018, 7.242348], [3.838893, 4.377563, 6.569391], [5.76825, 6.097868, 5.368361], [1.900789, 3.503248, 15.555771], [1.903124, 0.955729, 16.19717], [7.667944, 2.66085, 17.117439], [7.667665, 0.11737, 18.029207], [1.90106, 1.806899, 18.804414], [5.744614, -0.77176, 19.70333], [5.775905, 1.735617, 0.910186], [7.697899, 3.425146, 1.685393], [7.69762, 0.881667, 2.597161], [5.773841, 2.586787, 3.51743], [5.776175, 0.039269, 4.158829], [7.675164, 1.742707, 14.346239], [1.915921, 3.463011, 13.145209], [5.759211, 0.926556, 12.472252], [7.681482, 2.613787, 11.614304], [7.682653, 0.076797, 10.681749], [5.760632, 1.771258, 9.8573], [7.682912, 3.46572, 9.032851], [7.684082, 0.92873, 8.100296], [1.917753, 2.61596, 7.242348], [5.761043, 0.079505, 6.569391], [7.6904, 1.79981, 5.368361], [3.822939, 7.801306, 15.555771], [3.825274, 5.253787, 16.19717], [1.901494, 6.958908, 17.117439], [1.901215, 4.415428, 18.029207], [3.82321, 6.104957, 18.804414], [7.666764, 3.526299, 19.70333], [7.698055, 6.033675, 0.910186], [1.931449, 7.723204, 1.685393], [1.93117, 5.179725, 2.597161], [7.695991, 6.884845, 3.51743], [7.698325, 4.337327, 4.158829], [1.908714, 6.040765, 14.346239], [3.838071, 7.761069, 13.145209], [7.681361, 5.224614, 12.472252], [1.915032, 6.911845, 11.614304], [1.916203, 4.374855, 10.681749], [7.682782, 6.069316, 9.8573], [1.916462, 7.763778, 9.032851], [1.917632, 5.226788, 8.100296], [3.839903, 6.914018, 7.242348], [7.683193, 4.377563, 6.569391], [1.92395, 6.097868, 5.368361]]}, "relaxed_by_dft_angstrom": {"symbols": ["Ir", "Ir", "Ir", "Ir", "Ir", "Ir", "Ir", "Ir", "Ir", "Ir", "Ir", "Ir", "Ir", "Ir", "Ir", "Ir", "Ir", "Ir", "Ir", "Ir", "Ir", "Ir", "Ir", "Ir", "Ir", "Ir", "Ir", "Ir", "Ir", "Ir", "Ir", "Ir", "Ir", "Ir", "Ir", "Ir", "Ir", "Ir", "Ir", "Ir", "Ir", "Ir", "Ir", "Ir", "Ir", "Ir", "Ir", "Ir", "Ir", "Ir", "Ir", "Ir", "Ir", "Ir", "Ir", "Ir", "Ir", "Ir", "Ir", "Ir", "Ir", "Ir", "Ir", "Ir", "Ir", "Ir", "Ir", "Ir", "Ir", "Ir", "Ir", "Ir", "Ir", "Ir", "Ir", "Ir", "Ir", "Ir", "Ir", "Ir", "Ir", "Ir", "Ir", "Ir", "Ir", "Ir", "Ir", "Ir"], "cell": [[7.6886, 0.0, 0.0], [0.0, 8.596116, 0.0], [1.890114, -0.787977, 19.69206]], "positions": [[5.74507, 3.507151, 15.552543], [5.747005, 0.956034, 16.211395], [3.823816, 2.675228, 17.130633], [3.823173, 0.119091, 18.03017], [5.745044, 1.812595, 18.803664], [9.588914, -0.771759, 19.70333], [1.93192, 1.729922, 0.910936], [3.853791, 3.423425, 1.68443], [3.853148, 0.867288, 2.583967], [1.929959, 2.586482, 3.503205], [1.931894, 0.035366, 4.162057], [3.831095, 1.735178, 14.336162], [5.760134, 3.450643, 13.148311], [1.9144, 0.919624, 12.457436], [3.837119, 2.622709, 11.604818], [3.838188, 0.066675, 10.683471], [1.916332, 1.771258, 9.8573], [3.838776, 3.475842, 9.031129], [3.839846, 0.919807, 8.109782], [5.762564, 2.622892, 7.257164], [1.91683, 0.091873, 6.566289], [3.84587, 1.807338, 5.378438], [7.66722, 7.805209, 15.552543], [7.669155, 5.254092, 16.211395], [5.745966, 6.973286, 17.130633], [5.745323, 4.417149, 18.03017], [7.667194, 6.110653, 18.803664], [3.822464, 3.526299, 19.70333], [3.85407, 6.02798, 0.910936], [5.775941, 7.721483, 1.68443], [5.775298, 5.165346, 2.583967], [3.852109, 6.88454, 3.503205], [3.854044, 4.333424, 4.162057], [5.753245, 6.033236, 14.336162], [7.682284, 7.748701, 13.148311], [3.83655, 5.217682, 12.457436], [5.759269, 6.920767, 11.604818], [5.760338, 4.364733, 10.683471], [3.838482, 6.069316, 9.8573], [5.760926, 7.7739, 9.031129], [5.761996, 5.217865, 8.109782], [7.684714, 6.92095, 7.257164], [3.83898, 4.389931, 6.566289], [5.76802, 6.105396, 5.378438], [1.90077, 3.507151, 15.552543], [1.902705, 0.956034, 16.211395], [7.668116, 2.675228, 17.130633], [7.667473, 0.119091, 18.03017], [1.900744, 1.812595, 18.803664], [5.744614, -0.771759, 19.70333], [5.77622, 1.729922, 0.910936], [7.698091, 3.423425, 1.68443], [7.697448, 0.867288, 2.583967], [5.774259, 2.586482, 3.503205], [5.776194, 0.035366, 4.162057], [7.675395, 1.735178, 14.336162], [1.915834, 3.450643, 13.148311], [5.7587, 0.919624, 12.457436], [7.681419, 2.622709, 11.604818], [7.682488, 0.066675, 10.683471], [5.760632, 1.771258, 9.8573], [7.683076, 3.475842, 9.031129], [7.684146, 0.919807, 8.109782], [1.918264, 2.622892, 7.257164], [5.76113, 0.091873, 6.566289], [7.69017, 1.807338, 5.378438], [3.82292, 7.805209, 15.552543], [3.824855, 5.254092, 16.211395], [1.901666, 6.973286, 17.130633], [1.901023, 4.417149, 18.03017], [3.822894, 6.110653, 18.803664], [7.666764, 3.526299, 19.70333], [7.69837, 6.02798, 0.910936], [1.931641, 7.721483, 1.68443], [1.930998, 5.165346, 2.583967], [7.696409, 6.88454, 3.503205], [7.698344, 4.333424, 4.162057], [1.908945, 6.033236, 14.336162], [3.837984, 7.748701, 13.148311], [7.68085, 5.217682, 12.457436], [1.914969, 6.920767, 11.604818], [1.916038, 4.364733, 10.683471], [7.682782, 6.069316, 9.8573], [1.916626, 7.7739, 9.031129], [1.917696, 5.217865, 8.109782], [3.840414, 6.92095, 7.257164], [7.68328, 4.389931, 6.566289], [1.92372, 6.105396, 5.378438]]}}, {"cell": "Σ5(210) tilt boundary with one Mo", "site": "in place of one Ir, 0.1 Å from site 7, 12 neighbours at 2.57–2.80 Å and the next at 3.73", "energy_from_the_grain_eV": -0.146, "k_mesh": [4, 4, 2], "energy_eV": -1044493.809744129, "stress_GPa": [[4.0699, 0.0117, -0.1318], [0.0117, 4.4879, -0.5139], [-0.1318, -0.5139, -0.9521]], "total_site_moment_bohr_magnetons": 0.0, "start_made_by": "relaxation in the learned potential PET-OMat", "start_angstrom": {"symbols": ["Ir", "Ir", "Ir", "Ir", "Ir", "Ir", "Ir", "Ir", "Ir", "Ir", "Ir", "Ir", "Ir", "Ir", "Ir", "Ir", "Ir", "Ir", "Mo", "Ir", "Ir", "Ir", "Ir", "Ir", "Ir", "Ir", "Ir", "Ir", "Ir", "Ir", "Ir", "Ir", "Ir", "Ir", "Ir", "Ir", "Ir", "Ir", "Ir", "Ir", "Ir", "Ir", "Ir", "Ir", "Ir", "Ir", "Ir", "Ir", "Ir", "Ir", "Ir", "Ir", "Ir", "Ir", "Ir", "Ir", "Ir", "Ir", "Ir", "Ir", "Ir", "Ir", "Ir", "Ir", "Ir", "Ir", "Ir", "Ir", "Ir", "Ir", "Ir", "Ir", "Ir", "Ir", "Ir", "Ir", "Ir", "Ir", "Ir", "Ir", "Ir", "Ir", "Ir", "Ir", "Ir", "Ir", "Ir", "Ir"], "cell": [[7.6886, 0.0, 0.0], [0.0, 8.596116, 0.0], [1.890114, -0.787977, 19.69206]], "positions": [[5.746527, 3.504563, 15.556103], [5.748077, 0.954414, 16.217009], [3.825912, 2.672589, 17.135114], [3.824928, 0.11412, 18.029396], [5.746217, 1.808684, 18.809001], [9.590469, -0.77447, 19.708208], [1.932529, 1.726887, 0.915299], [3.855423, 3.419886, 1.690597], [3.854633, 0.86243, 2.58013], [1.932576, 2.586168, 3.509753], [1.941336, 0.034265, 4.158878], [3.830391, 1.74019, 14.338529], [5.757697, 3.457438, 13.1508], [1.912394, 0.925398, 12.465979], [3.835559, 2.630551, 11.603622], [3.836543, 0.083242, 10.67294], [1.920002, 1.776216, 9.861469], [3.836948, 3.454619, 9.025976], [3.838282, 0.923683, 8.048379], [5.759738, 2.61722, 7.281032], [1.89378, 0.101092, 6.570468], [3.844354, 1.811328, 5.39625], [7.668608, 7.801735, 15.557151], [7.671054, 5.252241, 16.217734], [5.748568, 6.969087, 17.136233], [5.74744, 4.412072, 18.034808], [7.668596, 6.106173, 18.808816], [3.823815, 3.522497, 19.708403], [3.855765, 6.023565, 0.916467], [5.778455, 7.716592, 1.685758], [5.7798, 5.16295, 2.589034], [3.853667, 6.885441, 3.512623], [3.855542, 4.341421, 4.164717], [5.755108, 6.03617, 14.350933], [7.680277, 7.76063, 13.153104], [3.835036, 5.232007, 12.465339], [5.758679, 6.935626, 11.60944], [5.753038, 4.374927, 10.686661], [3.836766, 6.100541, 9.878069], [5.741819, 7.795838, 9.032373], [5.747926, 5.222892, 8.117125], [7.682672, 6.929124, 7.305194], [3.835904, 4.364665, 6.564714], [5.766561, 6.112443, 5.396283], [1.902514, 3.504485, 15.556326], [1.90486, 0.954289, 16.216749], [7.669289, 2.671414, 17.134626], [7.669056, 0.114962, 18.034436], [1.902985, 1.807834, 18.804235], [5.745687, -0.775713, 19.705532], [5.778907, 1.726914, 0.914972], [7.699907, 3.421133, 1.682921], [7.698986, 0.8653, 2.591301], [5.774708, 2.586762, 3.509289], [5.769309, 0.035264, 4.158901], [7.674015, 1.742387, 14.353058], [1.914087, 3.457516, 13.150903], [5.757528, 0.92539, 12.465859], [7.680059, 2.64041, 11.619202], [7.680623, 0.073973, 10.685418], [5.753216, 1.776043, 9.860704], [7.681158, 3.488781, 9.025265], [7.682526, 0.931193, 8.116242], [1.918545, 2.617175, 7.280958], [5.780623, 0.101077, 6.571215], [7.688536, 1.823912, 5.38823], [3.824693, 7.794528, 15.559207], [3.826214, 5.249889, 16.218069], [1.902244, 6.969409, 17.136407], [1.902338, 4.412816, 18.034838], [3.82486, 6.106186, 18.808317], [7.668205, 3.522522, 19.708539], [7.700095, 6.024798, 0.916339], [1.932463, 7.716848, 1.685249], [1.929895, 5.162827, 2.588467], [7.69759, 6.884169, 3.514134], [7.700143, 4.316973, 4.167106], [1.904801, 6.03636, 14.350364], [3.835699, 7.769342, 13.162646], [7.67908, 5.225851, 12.478128], [1.912533, 6.93549, 11.609273], [1.919736, 4.3751, 10.686674], [7.681123, 6.053593, 9.884016], [1.932281, 7.796307, 9.031546], [1.928321, 5.223138, 8.117537], [3.838895, 6.929939, 7.275778], [7.681472, 4.449888, 6.565707], [1.921664, 6.11032, 5.395177]]}, "relaxed_by_dft_angstrom": {"symbols": ["Ir", "Ir", "Ir", "Ir", "Ir", "Ir", "Ir", "Ir", "Ir", "Ir", "Ir", "Ir", "Ir", "Ir", "Ir", "Ir", "Ir", "Ir", "Mo", "Ir", "Ir", "Ir", "Ir", "Ir", "Ir", "Ir", "Ir", "Ir", "Ir", "Ir", "Ir", "Ir", "Ir", "Ir", "Ir", "Ir", "Ir", "Ir", "Ir", "Ir", "Ir", "Ir", "Ir", "Ir", "Ir", "Ir", "Ir", "Ir", "Ir", "Ir", "Ir", "Ir", "Ir", "Ir", "Ir", "Ir", "Ir", "Ir", "Ir", "Ir", "Ir", "Ir", "Ir", "Ir", "Ir", "Ir", "Ir", "Ir", "Ir", "Ir", "Ir", "Ir", "Ir", "Ir", "Ir", "Ir", "Ir", "Ir", "Ir", "Ir", "Ir", "Ir", "Ir", "Ir", "Ir", "Ir", "Ir", "Ir"], "cell": [[7.6886, 0.0, 0.0], [0.0, 8.596116, 0.0], [1.890114, -0.787977, 19.69206]], "positions": [[5.744588, 3.497214, 15.558794], [5.74554, 0.948149, 16.217075], [3.824788, 2.669341, 17.136824], [3.823448, 0.10945, 18.030167], [5.745542, 1.803177, 18.809493], [9.589339, -0.778432, 19.709031], [1.931429, 1.721629, 0.914567], [3.854143, 3.413846, 1.689583], [3.853537, 0.863214, 2.58852], [1.92706, 2.580771, 3.505675], [1.942724, 0.03052, 4.159747], [3.830893, 1.744091, 14.333325], [5.761359, 3.463738, 13.151425], [1.911852, 0.930172, 12.466012], [3.836624, 2.636328, 11.602047], [3.837727, 0.091203, 10.669626], [1.919177, 1.783213, 9.86017], [3.8382, 3.459279, 9.029249], [3.83875, 0.937252, 8.031085], [5.765245, 2.620903, 7.273172], [1.893645, 0.098808, 6.571458], [3.845861, 1.803544, 5.366384], [7.66746, 7.794934, 15.559794], [7.669508, 5.24803, 16.216961], [5.747906, 6.965156, 17.13799], [5.745811, 4.406779, 18.035301], [7.667245, 6.10074, 18.810455], [3.822688, 3.518976, 19.710141], [3.85454, 6.018556, 0.915166], [5.778074, 7.710158, 1.68762], [5.775795, 5.159088, 2.592848], [3.852403, 6.878402, 3.506162], [3.854867, 4.327778, 4.169429], [5.758364, 6.033905, 14.34673], [7.681606, 7.768845, 13.154832], [3.835914, 5.238325, 12.463084], [5.758916, 6.941138, 11.61193], [5.750514, 4.383672, 10.68704], [3.83783, 6.104207, 9.871807], [5.745927, 7.800776, 9.034853], [5.748016, 5.233719, 8.114619], [7.68351, 6.935856, 7.300413], [3.838043, 4.366367, 6.569846], [5.768333, 6.114699, 5.397847], [1.902794, 3.497618, 15.558657], [1.904662, 0.948962, 16.217544], [7.667902, 2.668213, 17.135984], [7.668179, 0.111011, 18.034461], [1.901263, 1.803017, 18.805622], [5.745021, -0.778783, 19.709105], [5.777781, 1.721671, 0.914112], [7.698459, 3.415775, 1.685273], [7.697992, 0.861024, 2.592096], [5.777955, 2.581419, 3.506504], [5.765919, 0.031605, 4.159437], [7.675133, 1.744287, 14.355076], [1.913246, 3.463574, 13.15152], [5.760559, 0.930088, 12.465765], [7.681116, 2.649483, 11.617415], [7.682053, 0.07751, 10.686672], [5.756693, 1.783524, 9.860354], [7.682581, 3.498468, 9.025505], [7.683578, 0.942139, 8.121991], [1.914467, 2.621247, 7.273507], [5.783416, 0.09854, 6.572244], [7.688398, 1.820645, 5.410834], [3.823924, 7.7851, 15.561073], [3.824947, 5.245026, 16.21768], [1.90058, 6.965419, 17.137484], [1.901584, 4.407171, 18.035333], [3.823745, 6.101281, 18.808654], [7.667477, 3.519283, 19.709633], [7.698743, 6.019139, 0.920127], [1.930345, 7.710784, 1.687042], [1.931556, 5.158742, 2.592087], [7.696817, 6.880046, 3.511779], [7.699315, 4.314546, 4.168022], [1.903468, 6.033635, 14.348553], [3.837723, 7.782775, 13.165731], [7.680513, 5.229457, 12.479258], [1.914391, 6.941205, 11.611832], [1.9245, 4.384171, 10.687048], [7.681888, 6.059942, 9.883154], [1.930633, 7.800886, 9.034495], [1.930043, 5.233698, 8.114265], [3.839941, 6.934878, 7.268975], [7.682445, 4.457275, 6.566329], [1.922394, 6.112929, 5.399241]]}}, {"cell": "Σ5(210) tilt boundary with one Mo", "site": "in place of one Ir, 0.1 Å from site 6, 12 neighbours at 2.60–2.86 Å and the next at 3.74", "energy_from_the_grain_eV": -0.087, "k_mesh": [4, 4, 2], "energy_eV": -1044493.7506840989, "stress_GPa": [[4.1285, 0.0071, -0.1316], [0.0071, 4.4804, -0.3946], [-0.1316, -0.3946, -0.9294]], "total_site_moment_bohr_magnetons": 0.0, "start_made_by": "relaxation in the learned potential PET-OMat", "start_angstrom": {"symbols": ["Ir", "Ir", "Ir", "Ir", "Ir", "Ir", "Ir", "Ir", "Mo", "Ir", "Ir", "Ir", "Ir", "Ir", "Ir", "Ir", "Ir", "Ir", "Ir", "Ir", "Ir", "Ir", "Ir", "Ir", "Ir", "Ir", "Ir", "Ir", "Ir", "Ir", "Ir", "Ir", "Ir", "Ir", "Ir", "Ir", "Ir", "Ir", "Ir", "Ir", "Ir", "Ir", "Ir", "Ir", "Ir", "Ir", "Ir", "Ir", "Ir", "Ir", "Ir", "Ir", "Ir", "Ir", "Ir", "Ir", "Ir", "Ir", "Ir", "Ir", "Ir", "Ir", "Ir", "Ir", "Ir", "Ir", "Ir", "Ir", "Ir", "Ir", "Ir", "Ir", "Ir", "Ir", "Ir", "Ir", "Ir", "Ir", "Ir", "Ir", "Ir", "Ir", "Ir", "Ir", "Ir", "Ir", "Ir", "Ir"], "cell": [[7.6886, 0.0, 0.0], [0.0, 8.596116, 0.0], [1.890114, -0.787977, 19.69206]], "positions": [[5.746411, 3.508153, 15.560728], [5.748469, 0.958508, 16.225561], [3.824959, 2.677448, 17.141562], [3.825386, 0.122075, 18.036095], [5.746307, 1.817725, 18.8142], [9.590019, -0.765576, 19.714399], [1.940554, 1.729528, 0.92346], [3.855265, 3.40332, 1.701019], [3.855151, 0.874401, 2.647267], [1.9342, 2.580292, 3.492216], [1.912724, 0.042383, 4.167841], [3.831504, 1.737854, 14.34114], [5.756745, 3.450825, 13.154804], [1.91345, 0.918796, 12.463064], [3.83615, 2.621809, 11.609454], [3.836446, 0.065455, 10.690827], [1.913757, 1.770159, 9.863596], [3.836862, 3.475119, 9.035282], [3.838367, 0.917624, 8.123128], [5.759496, 2.622515, 7.263158], [1.922595, 0.092699, 6.578614], [3.845459, 1.811503, 5.370728], [7.67581, 7.812129, 15.554207], [7.677641, 5.258019, 16.218231], [5.747487, 6.96256, 17.09982], [5.746966, 4.424272, 18.038049], [7.665977, 6.121107, 18.810022], [3.825905, 3.533585, 19.713419], [3.855664, 6.056293, 0.904902], [5.760924, 7.738944, 1.695193], [5.764684, 5.171216, 2.588342], [3.853315, 6.893573, 3.501676], [3.85518, 4.308827, 4.173594], [5.751851, 6.039271, 14.360371], [7.681026, 7.748065, 13.151298], [3.836632, 5.21628, 12.465371], [5.757349, 6.918643, 11.611681], [5.758738, 4.363298, 10.689127], [3.836863, 6.066988, 9.862755], [5.76024, 7.770465, 9.04042], [5.763701, 5.217049, 8.115201], [7.683258, 6.920124, 7.258324], [3.837074, 4.398621, 6.57302], [5.767977, 6.106743, 5.373581], [1.902356, 3.508673, 15.555325], [1.904098, 0.961186, 16.209836], [7.669818, 2.677471, 17.141697], [7.668246, 0.122035, 18.036032], [1.902306, 1.829207, 18.79325], [5.746035, -0.756162, 19.727925], [5.770425, 1.729325, 0.923929], [7.699332, 3.428138, 1.701737], [7.698726, 0.876599, 2.589215], [5.773862, 2.580132, 3.492295], [5.79731, 0.042703, 4.168914], [7.673103, 1.73785, 14.340788], [1.914834, 3.450561, 13.152272], [5.756419, 0.918222, 12.465171], [7.679359, 2.619485, 11.616524], [7.680819, 0.066403, 10.688614], [5.760066, 1.76973, 9.863821], [7.681765, 3.474881, 9.043606], [7.682716, 0.919476, 8.112504], [1.918403, 2.622681, 7.26289], [5.751726, 0.091869, 6.57904], [7.68992, 1.821486, 5.381548], [3.816886, 7.812251, 15.554513], [3.819237, 5.258069, 16.218138], [1.903117, 6.984478, 17.144903], [1.902673, 4.426981, 18.028203], [3.827223, 6.121237, 18.809557], [7.665848, 3.533477, 19.713543], [7.699954, 6.008135, 0.901067], [1.949675, 7.738972, 1.694878], [1.944415, 5.171219, 2.587843], [7.698405, 6.892144, 3.471453], [7.699742, 4.389292, 4.169539], [1.907585, 6.034037, 14.337707], [3.834817, 7.747057, 13.151672], [7.677457, 5.216991, 12.46494], [1.913628, 6.91835, 11.610329], [1.914333, 4.364185, 10.68959], [7.680956, 6.067872, 9.862795], [1.913889, 7.77055, 9.039702], [1.912787, 5.217343, 8.114685], [3.838755, 6.921945, 7.261532], [7.680755, 4.372989, 6.570954], [1.922545, 6.107729, 5.374523]]}, "relaxed_by_dft_angstrom": {"symbols": ["Ir", "Ir", "Ir", "Ir", "Ir", "Ir", "Ir", "Ir", "Mo", "Ir", "Ir", "Ir", "Ir", "Ir", "Ir", "Ir", "Ir", "Ir", "Ir", "Ir", "Ir", "Ir", "Ir", "Ir", "Ir", "Ir", "Ir", "Ir", "Ir", "Ir", "Ir", "Ir", "Ir", "Ir", "Ir", "Ir", "Ir", "Ir", "Ir", "Ir", "Ir", "Ir", "Ir", "Ir", "Ir", "Ir", "Ir", "Ir", "Ir", "Ir", "Ir", "Ir", "Ir", "Ir", "Ir", "Ir", "Ir", "Ir", "Ir", "Ir", "Ir", "Ir", "Ir", "Ir", "Ir", "Ir", "Ir", "Ir", "Ir", "Ir", "Ir", "Ir", "Ir", "Ir", "Ir", "Ir", "Ir", "Ir", "Ir", "Ir", "Ir", "Ir", "Ir", "Ir", "Ir", "Ir", "Ir", "Ir"], "cell": [[7.6886, 0.0, 0.0], [0.0, 8.596116, 0.0], [1.890114, -0.787977, 19.69206]], "positions": [[5.745507, 3.508041, 15.5619], [5.747646, 0.961173, 16.22352], [3.822455, 2.679648, 17.141133], [3.821906, 0.126082, 18.03743], [5.745169, 1.819061, 18.818751], [9.589087, -0.767882, 19.712452], [1.939806, 1.734357, 0.924036], [3.853583, 3.410992, 1.698974], [3.853709, 0.885327, 2.673439], [1.92671, 2.582171, 3.495774], [1.907568, 0.041151, 4.16922], [3.8357, 1.736073, 14.341252], [5.75898, 3.450073, 13.153777], [1.914691, 0.916838, 12.461002], [3.836728, 2.618739, 11.610443], [3.837744, 0.063331, 10.687584], [1.914976, 1.767441, 9.862602], [3.838073, 3.469683, 9.036876], [3.839281, 0.917347, 8.11518], [5.761584, 2.617739, 7.261982], [1.922914, 0.085693, 6.578909], [3.846372, 1.805218, 5.382844], [7.673265, 7.8138, 15.554994], [7.67577, 5.26003, 16.21841], [5.746038, 6.970489, 17.103277], [5.745467, 4.428691, 18.038795], [7.662584, 6.124223, 18.809138], [3.827439, 3.538271, 19.713044], [3.854149, 6.06055, 0.906766], [5.761217, 7.74393, 1.692551], [5.763433, 5.178996, 2.59114], [3.852013, 6.893594, 3.505021], [3.854607, 4.312313, 4.170725], [5.753457, 6.036484, 14.365952], [7.683178, 7.746054, 13.151322], [3.839304, 5.214979, 12.461945], [5.759322, 6.918014, 11.609864], [5.759968, 4.360503, 10.688495], [3.837843, 6.063699, 9.86261], [5.762041, 7.765844, 9.039139], [5.762789, 5.212758, 8.11412], [7.68423, 6.916788, 7.256271], [3.838437, 4.387572, 6.571513], [5.771413, 6.101307, 5.370775], [1.901106, 3.509968, 15.55579], [1.902062, 0.960677, 16.21154], [7.669786, 2.679867, 17.141444], [7.669006, 0.126279, 18.038012], [1.901025, 1.834047, 18.797008], [5.744545, -0.748416, 19.72313], [5.76859, 1.734135, 0.924172], [7.698167, 3.436373, 1.702496], [7.697421, 0.883253, 2.583615], [5.776977, 2.582294, 3.495417], [5.800178, 0.040952, 4.169886], [7.671228, 1.735694, 14.338559], [1.91612, 3.446936, 13.15373], [5.757863, 0.917506, 12.463517], [7.681225, 2.617918, 11.615017], [7.682077, 0.062735, 10.689244], [5.761062, 1.766627, 9.862676], [7.683145, 3.469599, 9.040878], [7.683974, 0.916004, 8.11279], [1.918463, 2.617963, 7.261439], [5.755021, 0.085022, 6.579291], [7.691601, 1.815337, 5.368599], [3.817288, 7.815213, 15.554374], [3.818236, 5.260603, 16.218154], [1.901963, 6.984625, 17.141781], [1.901374, 4.428547, 18.031105], [3.827815, 6.124317, 18.808968], [7.662222, 3.538252, 19.713128], [7.698545, 6.013105, 0.904878], [1.946406, 7.743797, 1.692566], [1.943329, 5.179131, 2.591158], [7.696785, 6.894696, 3.475233], [7.69877, 4.39294, 4.168652], [1.909005, 6.033079, 14.326607], [3.836497, 7.744815, 13.150988], [7.677624, 5.215107, 12.464052], [1.914298, 6.914991, 11.611749], [1.915596, 4.361083, 10.689991], [7.682475, 6.063965, 9.858335], [1.914699, 7.765736, 9.038434], [1.915859, 5.21346, 8.112942], [3.840056, 6.916661, 7.264397], [7.682138, 4.370668, 6.573042], [1.921092, 6.1032, 5.372013]]}}, {"cell": "Σ5(210) tilt boundary with one Mo", "site": "in place of one Ir, 0.1 Å from site 8, with like sites only 2.69 Å apart, 12 neighbours at 2.64–2.74 Å and the next at 3.77", "energy_from_the_grain_eV": 0.064, "k_mesh": [4, 4, 2], "energy_eV": -1044493.6000817269, "stress_GPa": [[3.9893, 0.0105, -0.1298], [0.0105, 4.4783, -0.5502], [-0.1298, -0.5502, -1.0383]], "total_site_moment_bohr_magnetons": 0.0, "start_made_by": "relaxation in the learned potential PET-OMat", "start_angstrom": {"symbols": ["Ir", "Ir", "Ir", "Ir", "Ir", "Ir", "Ir", "Ir", "Ir", "Ir", "Ir", "Ir", "Ir", "Ir", "Ir", "Ir", "Ir", "Ir", "Ir", "Ir", "Ir", "Ir", "Ir", "Ir", "Ir", "Ir", "Ir", "Ir", "Ir", "Ir", "Ir", "Ir", "Ir", "Ir", "Ir", "Ir", "Ir", "Mo", "Ir", "Ir", "Ir", "Ir", "Ir", "Ir", "Ir", "Ir", "Ir", "Ir", "Ir", "Ir", "Ir", "Ir", "Ir", "Ir", "Ir", "Ir", "Ir", "Ir", "Ir", "Ir", "Ir", "Ir", "Ir", "Ir", "Ir", "Ir", "Ir", "Ir", "Ir", "Ir", "Ir", "Ir", "Ir", "Ir", "Ir", "Ir", "Ir", "Ir", "Ir", "Ir", "Ir", "Ir", "Ir", "Ir", "Ir", "Ir", "Ir", "Ir"], "cell": [[7.6886, 0.0, 0.0], [0.0, 8.596116, 0.0], [1.890114, -0.787977, 19.69206]], "positions": [[5.745077, 3.574341, 15.570419], [5.747832, 0.999711, 16.214394], [3.821308, 2.721688, 17.139093], [3.823993, 0.170334, 18.039262], [5.746302, 1.863593, 18.809238], [9.588712, -0.722864, 19.708975], [1.932742, 1.780687, 0.918263], [3.855446, 3.474302, 1.695651], [3.855835, 0.911691, 2.588893], [1.931926, 2.630829, 3.507136], [1.933802, 0.090335, 4.160402], [3.828321, 1.736004, 14.322316], [5.758761, 3.366797, 13.157008], [1.913536, 0.845962, 12.481009], [3.847877, 2.58567, 11.609583], [3.841628, 0.00936, 10.692719], [1.915113, 1.722109, 9.85686], [3.845981, 3.428595, 9.056163], [3.83676, 0.864486, 8.12391], [5.761195, 2.574046, 7.271614], [1.914761, 0.028283, 6.562647], [3.84334, 1.807616, 5.370924], [7.670694, 7.858162, 15.554678], [7.661879, 5.297613, 16.226865], [5.746963, 7.025525, 17.14183], [5.746193, 4.468776, 18.044402], [7.669085, 6.162108, 18.814007], [3.821992, 3.573594, 19.710957], [3.85512, 6.077288, 0.91501], [5.777202, 7.77348, 1.694273], [5.776013, 5.213369, 2.592507], [3.847007, 6.92856, 3.506559], [3.859107, 4.389935, 4.168576], [5.753742, 6.014356, 14.291377], [7.675201, 7.690771, 13.150399], [3.833106, 5.169341, 12.446625], [5.758023, 6.845798, 11.608869], [5.758471, 4.312611, 10.697914], [3.841185, 6.00369, 9.869619], [5.759423, 7.694842, 9.030836], [5.760608, 5.141681, 8.160873], [7.675883, 6.866608, 7.259767], [3.838663, 4.33342, 6.574], [5.770407, 6.119084, 5.318552], [1.90179, 3.572555, 15.54962], [1.903932, 1.005802, 16.223165], [7.672392, 2.720999, 17.136996], [7.668832, 0.170757, 18.038719], [1.901606, 1.864032, 18.812612], [5.746644, -0.72191, 19.708436], [5.777699, 1.780822, 0.917842], [7.698791, 3.473896, 1.697141], [7.697149, 0.913846, 2.593745], [5.774795, 2.626922, 3.514524], [5.776034, 0.089225, 4.168472], [7.679079, 1.735287, 14.321225], [1.914301, 3.379393, 13.151157], [5.757377, 0.888029, 12.466756], [7.668717, 2.585017, 11.609828], [7.676127, 0.009509, 10.692438], [5.759564, 1.726165, 9.865002], [7.67353, 3.428551, 9.056734], [7.684621, 0.864778, 8.123763], [1.917889, 2.567751, 7.210148], [5.759175, 0.030619, 6.573635], [7.693465, 1.807541, 5.368832], [3.820628, 7.858716, 15.554567], [3.833538, 5.2984, 16.226445], [1.902589, 7.015876, 17.136907], [1.90237, 4.465835, 18.041521], [3.822972, 6.162944, 18.813475], [7.669014, 3.573604, 19.710202], [7.69956, 6.078482, 0.91844], [1.93273, 7.771867, 1.689894], [1.932592, 5.209418, 2.593604], [7.704045, 6.928695, 3.504997], [7.694728, 4.390487, 4.168697], [1.906206, 6.077453, 14.409209], [3.841545, 7.690333, 13.150665], [7.682573, 5.169745, 12.446429], [1.913497, 6.875703, 11.61092], [1.91427, 4.30953, 10.696322], [7.677333, 6.00329, 9.86981], [1.915123, 7.75902, 9.025722], [1.916404, 5.163968, 8.122287], [3.845988, 6.86696, 7.259958], [7.679603, 4.332723, 6.574441], [1.923858, 6.099092, 5.375546]]}, "relaxed_by_dft_angstrom": {"symbols": ["Ir", "Ir", "Ir", "Ir", "Ir", "Ir", "Ir", "Ir", "Ir", "Ir", "Ir", "Ir", "Ir", "Ir", "Ir", "Ir", "Ir", "Ir", "Ir", "Ir", "Ir", "Ir", "Ir", "Ir", "Ir", "Ir", "Ir", "Ir", "Ir", "Ir", "Ir", "Ir", "Ir", "Ir", "Ir", "Ir", "Ir", "Mo", "Ir", "Ir", "Ir", "Ir", "Ir", "Ir", "Ir", "Ir", "Ir", "Ir", "Ir", "Ir", "Ir", "Ir", "Ir", "Ir", "Ir", "Ir", "Ir", "Ir", "Ir", "Ir", "Ir", "Ir", "Ir", "Ir", "Ir", "Ir", "Ir", "Ir", "Ir", "Ir", "Ir", "Ir", "Ir", "Ir", "Ir", "Ir", "Ir", "Ir", "Ir", "Ir", "Ir", "Ir", "Ir", "Ir", "Ir", "Ir", "Ir", "Ir"], "cell": [[7.6886, 0.0, 0.0], [0.0, 8.596116, 0.0], [1.890114, -0.787977, 19.69206]], "positions": [[5.744716, 3.584986, 15.569973], [5.746917, 1.00291, 16.211813], [3.821331, 2.725346, 17.136985], [3.822845, 0.17668, 18.040546], [5.745344, 1.868115, 18.80784], [9.588429, -0.717729, 19.706804], [1.932159, 1.788465, 0.920809], [3.854247, 3.480684, 1.696359], [3.854089, 0.915598, 2.589902], [1.931071, 2.634522, 3.510967], [1.931907, 0.092872, 4.161343], [3.825101, 1.719421, 14.306988], [5.759126, 3.361757, 13.166945], [1.914094, 0.845177, 12.483156], [3.850205, 2.575583, 11.614891], [3.844273, 0.004632, 10.691261], [1.915827, 1.714966, 9.859372], [3.845102, 3.41817, 9.055107], [3.8417, 0.859134, 8.128949], [5.762924, 2.569912, 7.27306], [1.916067, 0.032623, 6.562878], [3.844511, 1.80523, 5.365563], [7.67344, 7.858688, 15.559122], [7.66384, 5.29679, 16.224615], [5.746118, 7.028368, 17.137542], [5.745548, 4.474786, 18.047815], [7.667415, 6.167354, 18.815158], [3.822259, 3.578253, 19.709035], [3.854524, 6.085081, 0.919373], [5.77674, 7.780834, 1.694725], [5.775067, 5.2202, 2.596432], [3.845488, 6.932278, 3.50782], [3.859684, 4.396523, 4.167641], [5.754722, 6.005726, 14.285744], [7.67734, 7.691883, 13.152883], [3.829309, 5.167252, 12.448059], [5.758971, 6.83863, 11.618458], [5.759638, 4.311059, 10.704237], [3.838912, 6.001154, 9.872041], [5.760461, 7.68639, 9.032382], [5.761156, 5.138486, 8.157545], [7.678865, 6.864536, 7.259958], [3.832271, 4.328334, 6.57269], [5.771281, 6.114433, 5.302259], [1.901489, 3.574171, 15.549767], [1.902771, 1.006743, 16.2172], [7.670625, 2.724827, 17.13458], [7.668142, 0.177995, 18.039481], [1.900751, 1.87088, 18.814104], [5.745534, -0.717903, 19.708723], [5.776265, 1.787912, 0.918232], [7.697702, 3.479719, 1.697271], [7.696744, 0.918006, 2.593991], [5.773158, 2.632185, 3.510495], [5.776125, 0.099589, 4.167298], [7.685894, 1.719194, 14.308065], [1.914853, 3.376923, 13.151293], [5.758435, 0.884557, 12.468894], [7.667629, 2.575695, 11.615039], [7.67544, 0.004564, 10.690867], [5.760049, 1.716247, 9.865085], [7.675682, 3.417924, 9.055532], [7.680761, 0.858023, 8.129415], [1.917121, 2.568892, 7.210079], [5.759764, 0.018706, 6.573434], [7.695004, 1.805179, 5.358718], [3.817228, 7.859976, 15.55898], [3.829585, 5.297373, 16.223308], [1.901603, 7.016656, 17.139777], [1.900896, 4.471462, 18.042793], [3.823017, 6.167936, 18.814455], [7.667204, 3.57835, 19.71016], [7.698178, 6.08535, 0.918679], [1.931015, 7.777981, 1.690692], [1.931206, 5.21258, 2.592762], [7.703083, 6.932485, 3.504441], [7.692488, 4.39731, 4.167085], [1.908385, 6.08407, 14.401889], [3.841064, 7.690782, 13.153358], [7.688457, 5.167461, 12.448881], [1.914534, 6.87404, 11.610489], [1.915616, 4.303741, 10.696049], [7.680953, 6.00109, 9.872299], [1.916466, 7.751636, 9.027936], [1.916833, 5.164163, 8.127969], [3.845003, 6.864186, 7.261494], [7.68793, 4.327743, 6.573104], [1.925174, 6.093419, 5.374611]]}}, {"cell": "clean Σ9(221) tilt boundary", "k_mesh": [4, 4, 2], "energy_eV": -1147066.0286513057, "stress_GPa": [[1.8334, -0.0, -0.0], [-0.0, 0.2645, -0.0], [-0.0, -0.0, -0.5815]], "total_site_moment_bohr_magnetons": 0.0, "start_made_by": "relaxation in the learned potential PET-OMat", "start_angstrom": {"symbols": ["Ir", "Ir", "Ir", "Ir", "Ir", "Ir", "Ir", "Ir", "Ir", "Ir", "Ir", "Ir", "Ir", "Ir", "Ir", "Ir", "Ir", "Ir", "Ir", "Ir", "Ir", "Ir", "Ir", "Ir", "Ir", "Ir", "Ir", "Ir", "Ir", "Ir", "Ir", "Ir", "Ir", "Ir", "Ir", "Ir", "Ir", "Ir", "Ir", "Ir", "Ir", "Ir", "Ir", "Ir", "Ir", "Ir", "Ir", "Ir", "Ir", "Ir", "Ir", "Ir", "Ir", "Ir", "Ir", "Ir", "Ir", "Ir", "Ir", "Ir", "Ir", "Ir", "Ir", "Ir", "Ir", "Ir", "Ir", "Ir", "Ir", "Ir", "Ir", "Ir", "Ir", "Ir", "Ir", "Ir", "Ir", "Ir", "Ir", "Ir", "Ir", "Ir", "Ir", "Ir", "Ir", "Ir", "Ir", "Ir", "Ir", "Ir", "Ir", "Ir", "Ir", "Ir", "Ir", "Ir"], "cell": [[8.154992, 0.0, -0.0], [-0.0, 8.154992, -0.0], [0.0, 0.0, 21.099792]], "positions": [[0.678684, 7.547526, 16.382604], [2.037849, 1.568102, 17.001145], [0.678684, 3.905621, 17.550378], [2.037849, 6.122814, 18.220064], [0.678684, 0.233562, 18.90288], [2.037849, 2.520916, 19.515899], [0.678684, 4.768518, 20.141892], [2.037849, 7.015633, 20.797578], [0.678684, 1.164961, 0.329285], [2.037849, 3.412075, 0.98497], [0.678684, 5.659678, 1.610963], [2.037849, 7.947032, 2.223982], [0.678684, 2.05778, 2.906798], [2.037849, 4.274973, 3.576485], [0.678684, 6.612492, 4.125717], [2.037849, 0.633068, 4.744258], [2.037849, 3.47003, 15.294155], [0.678684, 5.645598, 14.675613], [2.037849, 7.983117, 14.126381], [0.678684, 2.045318, 13.456694], [2.037849, 4.311058, 12.773879], [0.678684, 6.598411, 12.160859], [2.037849, 0.691023, 11.534866], [0.678684, 2.938137, 10.879181], [2.037849, 5.242457, 10.247682], [0.678684, 7.489571, 9.591996], [2.037849, 1.582182, 8.966003], [0.678684, 3.869536, 8.352984], [2.037849, 6.135276, 7.670168], [0.678684, 0.197477, 7.000481], [2.037849, 2.534996, 6.451249], [0.678684, 4.710563, 5.832708], [3.397014, 7.547526, 16.382604], [4.75618, 1.568102, 17.001145], [3.397014, 3.905621, 17.550378], [4.75618, 6.122814, 18.220064], [3.397014, 0.233562, 18.90288], [4.75618, 2.520916, 19.515899], [3.397014, 4.768518, 20.141892], [4.75618, 7.015633, 20.797578], [3.397014, 1.164961, 0.329285], [4.75618, 3.412075, 0.98497], [3.397014, 5.659678, 1.610963], [4.75618, 7.947032, 2.223982], [3.397014, 2.05778, 2.906798], [4.75618, 4.274973, 3.576485], [3.397014, 6.612492, 4.125717], [4.75618, 0.633068, 4.744258], [4.75618, 3.47003, 15.294155], [3.397014, 5.645598, 14.675613], [4.75618, 7.983117, 14.126381], [3.397014, 2.045318, 13.456694], [4.75618, 4.311058, 12.773879], [3.397014, 6.598411, 12.160859], [4.75618, 0.691023, 11.534866], [3.397014, 2.938137, 10.879181], [4.75618, 5.242457, 10.247682], [3.397014, 7.489571, 9.591996], [4.75618, 1.582182, 8.966003], [3.397014, 3.869536, 8.352984], [4.75618, 6.135276, 7.670168], [3.397014, 0.197477, 7.000481], [4.75618, 2.534996, 6.451249], [3.397014, 4.710563, 5.832708], [6.115345, 7.547526, 16.382604], [7.47451, 1.568102, 17.001145], [6.115345, 3.905621, 17.550378], [7.47451, 6.122814, 18.220064], [6.115345, 0.233562, 18.90288], [7.47451, 2.520916, 19.515899], [6.115345, 4.768518, 20.141892], [7.47451, 7.015633, 20.797578], [6.115345, 1.164961, 0.329285], [7.47451, 3.412075, 0.98497], [6.115345, 5.659678, 1.610963], [7.47451, 7.947032, 2.223982], [6.115345, 2.05778, 2.906798], [7.47451, 4.274973, 3.576485], [6.115345, 6.612492, 4.125717], [7.47451, 0.633068, 4.744258], [7.47451, 3.47003, 15.294155], [6.115345, 5.645598, 14.675613], [7.47451, 7.983117, 14.126381], [6.115345, 2.045318, 13.456694], [7.47451, 4.311058, 12.773879], [6.115345, 6.598411, 12.160859], [7.47451, 0.691023, 11.534866], [6.115345, 2.938137, 10.879181], [7.47451, 5.242457, 10.247682], [6.115345, 7.489571, 9.591996], [7.47451, 1.582182, 8.966003], [6.115345, 3.869536, 8.352984], [7.47451, 6.135276, 7.670168], [6.115345, 0.197477, 7.000481], [7.47451, 2.534996, 6.451249], [6.115345, 4.710563, 5.832708]]}, "relaxed_by_dft_angstrom": {"symbols": ["Ir", "Ir", "Ir", "Ir", "Ir", "Ir", "Ir", "Ir", "Ir", "Ir", "Ir", "Ir", "Ir", "Ir", "Ir", "Ir", "Ir", "Ir", "Ir", "Ir", "Ir", "Ir", "Ir", "Ir", "Ir", "Ir", "Ir", "Ir", "Ir", "Ir", "Ir", "Ir", "Ir", "Ir", "Ir", "Ir", "Ir", "Ir", "Ir", "Ir", "Ir", "Ir", "Ir", "Ir", "Ir", "Ir", "Ir", "Ir", "Ir", "Ir", "Ir", "Ir", "Ir", "Ir", "Ir", "Ir", "Ir", "Ir", "Ir", "Ir", "Ir", "Ir", "Ir", "Ir", "Ir", "Ir", "Ir", "Ir", "Ir", "Ir", "Ir", "Ir", "Ir", "Ir", "Ir", "Ir", "Ir", "Ir", "Ir", "Ir", "Ir", "Ir", "Ir", "Ir", "Ir", "Ir", "Ir", "Ir", "Ir", "Ir", "Ir", "Ir", "Ir", "Ir", "Ir", "Ir"], "cell": [[8.154992, 0.0, 0.0], [0.0, 8.154992, 0.0], [0.0, 0.0, 21.099792]], "positions": [[0.678684, 7.545888, 16.38492], [2.037849, 1.570684, 17.001406], [0.678684, 3.912919, 17.555837], [2.037849, 6.133328, 18.237597], [0.678684, 0.245421, 18.905398], [2.037849, 2.519576, 19.513213], [0.678684, 4.77002, 20.144828], [2.037849, 7.016906, 20.796733], [0.678684, 1.163688, 0.330129], [2.037849, 3.410573, 0.982035], [0.678684, 5.661018, 1.613649], [2.037849, 7.935173, 2.221464], [0.678684, 2.047265, 2.889265], [2.037849, 4.267675, 3.571025], [0.678684, 6.609909, 4.125457], [2.037849, 0.634706, 4.741943], [2.037849, 3.468392, 15.291839], [0.678684, 5.64818, 14.675353], [2.037849, 7.990415, 14.120921], [0.678684, 2.055832, 13.439161], [2.037849, 4.322917, 12.77136], [0.678684, 6.597072, 12.163545], [2.037849, 0.692524, 11.531931], [0.678684, 2.93941, 10.880025], [2.037849, 5.241184, 10.246837], [0.678684, 7.488069, 9.594932], [2.037849, 1.583522, 8.963317], [0.678684, 3.857677, 8.355502], [2.037849, 6.124761, 7.687701], [0.678684, 0.190179, 7.005941], [2.037849, 2.532413, 6.45151], [0.678684, 4.712202, 5.835024], [3.397014, 7.545888, 16.38492], [4.75618, 1.570684, 17.001406], [3.397014, 3.912919, 17.555837], [4.75618, 6.133328, 18.237597], [3.397014, 0.245421, 18.905398], [4.75618, 2.519576, 19.513213], [3.397014, 4.77002, 20.144828], [4.75618, 7.016906, 20.796733], [3.397014, 1.163688, 0.330129], [4.75618, 3.410573, 0.982035], [3.397014, 5.661018, 1.613649], [4.75618, 7.935173, 2.221464], [3.397014, 2.047265, 2.889265], [4.75618, 4.267675, 3.571025], [3.397014, 6.609909, 4.125457], [4.75618, 0.634706, 4.741943], [4.75618, 3.468392, 15.291839], [3.397014, 5.64818, 14.675353], [4.75618, 7.990415, 14.120921], [3.397014, 2.055832, 13.439161], [4.75618, 4.322917, 12.77136], [3.397014, 6.597072, 12.163545], [4.75618, 0.692524, 11.531931], [3.397014, 2.93941, 10.880025], [4.75618, 5.241184, 10.246837], [3.397014, 7.488069, 9.594932], [4.75618, 1.583522, 8.963317], [3.397014, 3.857677, 8.355502], [4.75618, 6.124761, 7.687701], [3.397014, 0.190179, 7.005941], [4.75618, 2.532413, 6.45151], [3.397014, 4.712202, 5.835024], [6.115345, 7.545888, 16.38492], [7.47451, 1.570684, 17.001406], [6.115345, 3.912919, 17.555837], [7.47451, 6.133328, 18.237597], [6.115345, 0.245421, 18.905398], [7.47451, 2.519576, 19.513213], [6.115345, 4.77002, 20.144828], [7.47451, 7.016906, 20.796733], [6.115345, 1.163688, 0.330129], [7.47451, 3.410573, 0.982035], [6.115345, 5.661018, 1.613649], [7.47451, 7.935173, 2.221464], [6.115345, 2.047265, 2.889265], [7.47451, 4.267675, 3.571025], [6.115345, 6.609909, 4.125457], [7.47451, 0.634706, 4.741943], [7.47451, 3.468392, 15.291839], [6.115345, 5.64818, 14.675353], [7.47451, 7.990415, 14.120921], [6.115345, 2.055832, 13.439161], [7.47451, 4.322917, 12.77136], [6.115345, 6.597072, 12.163545], [7.47451, 0.692524, 11.531931], [6.115345, 2.93941, 10.880025], [7.47451, 5.241184, 10.246837], [6.115345, 7.488069, 9.594932], [7.47451, 1.583522, 8.963317], [6.115345, 3.857677, 8.355502], [7.47451, 6.124761, 7.687701], [6.115345, 0.190179, 7.005941], [7.47451, 2.532413, 6.45151], [6.115345, 4.712202, 5.835024]]}}, {"cell": "Σ9(221) tilt boundary with one Mo", "site": "in place of one Ir, 0.1 Å from site 6, with like sites only 2.70 Å apart, 12 neighbours at 2.63–2.76 Å and the next at 3.78", "energy_from_the_grain_eV": -0.265, "k_mesh": [4, 4, 2], "energy_eV": -1140086.4574451284, "stress_GPa": [[1.6204, -0.0, -0.0], [-0.0, 0.004, -0.2073], [-0.0, -0.2073, -0.6873]], "total_site_moment_bohr_magnetons": 0.0, "start_made_by": "relaxation in the learned potential PET-OMat", "start_angstrom": {"symbols": ["Ir", "Ir", "Ir", "Ir", "Ir", "Ir", "Ir", "Ir", "Ir", "Ir", "Mo", "Ir", "Ir", "Ir", "Ir", "Ir", "Ir", "Ir", "Ir", "Ir", "Ir", "Ir", "Ir", "Ir", "Ir", "Ir", "Ir", "Ir", "Ir", "Ir", "Ir", "Ir", "Ir", "Ir", "Ir", "Ir", "Ir", "Ir", "Ir", "Ir", "Ir", "Ir", "Ir", "Ir", "Ir", "Ir", "Ir", "Ir", "Ir", "Ir", "Ir", "Ir", "Ir", "Ir", "Ir", "Ir", "Ir", "Ir", "Ir", "Ir", "Ir", "Ir", "Ir", "Ir", "Ir", "Ir", "Ir", "Ir", "Ir", "Ir", "Ir", "Ir", "Ir", "Ir", "Ir", "Ir", "Ir", "Ir", "Ir", "Ir", "Ir", "Ir", "Ir", "Ir", "Ir", "Ir", "Ir", "Ir", "Ir", "Ir", "Ir", "Ir", "Ir", "Ir", "Ir", "Ir"], "cell": [[8.154992, 0.0, 0.0], [0.0, 8.154992, 0.0], [0.0, 0.0, 21.099792]], "positions": [[0.679628, 7.549051, 16.391182], [2.036974, 1.574756, 17.003929], [0.679628, 3.92474, 17.538851], [2.035652, 6.138823, 18.246612], [0.679628, 0.250441, 18.913446], [2.038231, 2.516882, 19.52285], [0.679628, 4.772559, 20.163895], [2.023749, 7.00601, 20.809685], [0.679628, 1.167001, 0.335563], [2.024717, 3.425567, 0.989876], [0.679628, 5.657403, 1.667636], [2.032447, 7.926637, 2.218842], [0.679628, 2.04365, 2.888963], [2.027985, 4.26356, 3.563113], [0.679628, 6.61095, 4.127459], [2.037216, 0.651348, 4.740299], [2.040453, 3.468542, 15.293311], [0.679628, 5.649514, 14.683415], [2.03764, 7.992632, 14.124699], [0.679628, 2.058332, 13.442321], [2.038971, 4.326652, 12.774923], [0.679628, 6.600747, 12.168816], [2.039091, 0.69681, 11.535826], [0.679628, 2.944284, 10.884595], [2.038264, 5.246257, 10.250598], [0.679628, 7.493925, 9.599029], [2.039959, 1.588987, 8.968961], [0.679628, 3.862072, 8.359883], [2.035938, 6.131265, 7.689827], [0.679628, 0.205132, 7.015494], [2.041218, 2.540845, 6.458162], [0.679628, 4.713256, 5.838716], [3.399332, 7.549917, 16.383921], [4.757124, 1.579767, 17.015981], [3.393629, 3.917542, 17.564854], [4.757124, 6.137961, 18.24611], [3.408747, 0.257454, 18.891766], [4.757124, 2.526255, 19.528544], [3.40104, 4.776375, 20.15393], [4.757124, 7.016583, 20.809451], [3.408764, 1.139111, 0.330781], [4.757124, 3.419231, 0.985497], [3.354446, 5.66301, 1.624143], [4.757124, 7.92871, 2.227767], [3.412713, 2.067159, 2.894048], [4.757124, 4.270412, 3.57483], [3.396887, 6.618451, 4.137028], [4.757124, 0.642437, 4.743445], [4.757124, 3.468398, 15.299506], [3.398484, 5.650538, 14.679284], [4.757124, 7.991312, 14.120442], [3.398614, 2.058325, 13.443611], [4.757124, 4.325843, 12.777136], [3.397681, 6.601003, 12.167017], [4.757124, 0.695651, 11.53303], [3.398322, 2.943923, 10.885207], [4.757124, 5.245911, 10.252755], [3.397809, 7.492735, 9.59704], [4.757124, 1.589262, 8.96547], [3.398573, 3.863086, 8.360938], [4.757124, 6.132095, 7.697076], [3.397395, 0.195027, 7.006539], [4.757124, 2.540518, 6.453277], [3.401555, 4.725339, 5.842675], [6.114916, 7.549917, 16.383921], [7.477274, 1.574756, 17.003929], [6.120619, 3.917542, 17.564854], [7.478596, 6.138823, 18.246612], [6.1055, 0.257454, 18.891766], [7.476016, 2.516882, 19.52285], [6.113208, 4.776375, 20.15393], [7.490498, 7.00601, 20.809685], [6.105483, 1.139111, 0.330781], [7.489531, 3.425567, 0.989876], [6.159801, 5.66301, 1.624143], [7.4818, 7.926637, 2.218842], [6.101534, 2.067159, 2.894048], [7.486263, 4.26356, 3.563113], [6.117361, 6.618451, 4.137028], [7.477031, 0.651348, 4.740299], [7.473794, 3.468542, 15.293311], [6.115764, 5.650538, 14.679284], [7.476607, 7.992632, 14.124699], [6.115633, 2.058325, 13.443611], [7.475277, 4.326652, 12.774923], [6.116566, 6.601003, 12.167017], [7.475157, 0.69681, 11.535826], [6.115926, 2.943923, 10.885207], [7.475984, 5.246257, 10.250598], [6.116439, 7.492735, 9.59704], [7.474289, 1.588987, 8.968961], [6.115674, 3.863086, 8.360938], [7.478309, 6.131265, 7.689827], [6.116852, 0.195027, 7.006539], [7.47303, 2.540845, 6.458162], [6.112692, 4.725339, 5.842675]]}, "relaxed_by_dft_angstrom": {"symbols": ["Ir", "Ir", "Ir", "Ir", "Ir", "Ir", "Ir", "Ir", "Ir", "Ir", "Mo", "Ir", "Ir", "Ir", "Ir", "Ir", "Ir", "Ir", "Ir", "Ir", "Ir", "Ir", "Ir", "Ir", "Ir", "Ir", "Ir", "Ir", "Ir", "Ir", "Ir", "Ir", "Ir", "Ir", "Ir", "Ir", "Ir", "Ir", "Ir", "Ir", "Ir", "Ir", "Ir", "Ir", "Ir", "Ir", "Ir", "Ir", "Ir", "Ir", "Ir", "Ir", "Ir", "Ir", "Ir", "Ir", "Ir", "Ir", "Ir", "Ir", "Ir", "Ir", "Ir", "Ir", "Ir", "Ir", "Ir", "Ir", "Ir", "Ir", "Ir", "Ir", "Ir", "Ir", "Ir", "Ir", "Ir", "Ir", "Ir", "Ir", "Ir", "Ir", "Ir", "Ir", "Ir", "Ir", "Ir", "Ir", "Ir", "Ir", "Ir", "Ir", "Ir", "Ir", "Ir", "Ir"], "cell": [[8.154992, 0.0, 0.0], [0.0, 8.154992, 0.0], [0.0, 0.0, 21.099792]], "positions": [[0.679628, 7.547414, 16.39268], [2.040046, 1.572407, 17.00183], [0.679628, 3.922249, 17.541359], [2.035091, 6.134687, 18.24151], [0.679628, 0.250381, 18.913388], [2.038036, 2.515775, 19.52088], [0.679628, 4.768745, 20.162561], [2.022263, 7.006284, 20.80699], [0.679628, 1.166457, 0.336031], [2.026377, 3.417203, 0.989946], [0.679628, 5.653066, 1.682263], [2.033154, 7.933659, 2.21818], [0.679628, 2.047968, 2.8889], [2.032729, 4.258328, 3.571503], [0.679628, 6.610838, 4.134504], [2.035882, 0.650518, 4.743277], [2.040792, 3.470146, 15.292765], [0.679628, 5.650815, 14.680526], [2.036817, 7.994093, 14.126746], [0.679628, 2.059442, 13.444969], [2.038413, 4.326789, 12.774031], [0.679628, 6.601956, 12.167101], [2.038856, 0.69776, 11.537233], [0.679628, 2.945207, 10.884003], [2.038275, 5.248954, 10.249403], [0.679628, 7.497219, 9.598554], [2.039538, 1.590275, 8.971096], [0.679628, 3.863752, 8.360326], [2.036636, 6.134683, 7.687313], [0.679628, 0.205429, 7.012244], [2.040338, 2.543418, 6.457913], [0.679628, 4.713509, 5.840192], [3.401322, 7.546838, 16.384084], [4.757124, 1.579409, 17.018401], [3.392887, 3.917323, 17.56421], [4.757124, 6.132992, 18.245828], [3.410091, 0.25368, 18.89362], [4.757124, 2.527819, 19.522825], [3.397867, 4.773606, 20.157186], [4.757124, 7.014165, 20.807309], [3.408666, 1.141343, 0.330688], [4.757124, 3.418741, 0.984364], [3.360501, 5.661069, 1.621359], [4.757124, 7.927612, 2.227685], [3.4155, 2.061831, 2.892406], [4.757124, 4.268163, 3.578644], [3.396004, 6.620292, 4.133978], [4.757124, 0.638804, 4.745029], [4.757124, 3.467869, 15.297186], [3.398325, 5.65097, 14.677195], [4.757124, 7.994307, 14.122321], [3.398813, 2.058331, 13.443904], [4.757124, 4.32635, 12.776662], [3.397308, 6.602242, 12.166721], [4.757124, 0.69709, 11.535476], [3.398346, 2.945572, 10.883815], [4.757124, 5.247984, 10.251761], [3.398208, 7.495383, 9.598731], [4.757124, 1.591597, 8.965733], [3.39894, 3.867507, 8.359115], [4.757124, 6.136783, 7.69474], [3.397447, 0.196785, 7.006895], [4.757124, 2.539401, 6.454458], [3.402173, 4.72675, 5.840554], [6.112925, 7.546838, 16.384084], [7.474202, 1.572407, 17.00183], [6.121361, 3.917323, 17.56421], [7.479156, 6.134687, 18.24151], [6.104156, 0.25368, 18.89362], [7.476211, 2.515775, 19.52088], [6.116381, 4.773606, 20.157186], [7.491985, 7.006284, 20.80699], [6.105582, 1.141343, 0.330688], [7.487871, 3.417203, 0.989946], [6.153747, 5.661069, 1.621359], [7.481093, 7.933659, 2.21818], [6.098748, 2.061831, 2.892406], [7.481518, 4.258328, 3.571503], [6.118244, 6.620292, 4.133978], [7.478366, 0.650518, 4.743277], [7.473455, 3.470146, 15.292765], [6.115922, 5.65097, 14.677195], [7.477431, 7.994093, 14.126746], [6.115435, 2.058331, 13.443904], [7.475835, 4.326789, 12.774031], [6.116939, 6.602242, 12.166721], [7.475391, 0.69776, 11.537233], [6.115902, 2.945572, 10.883815], [7.475972, 5.248954, 10.249403], [6.11604, 7.495383, 9.598731], [7.47471, 1.590275, 8.971096], [6.115308, 3.867507, 8.359115], [7.477611, 6.134683, 7.687313], [6.116801, 0.196785, 7.006895], [7.473909, 2.543418, 6.457913], [6.112074, 4.72675, 5.840554]]}}, {"cell": "Σ9(221) tilt boundary with one Mo", "site": "in place of one Ir, 0.2 Å from site 2, with like sites only 2.72 Å apart, 11 neighbours at 2.55–3.13 Å and the next at 3.72", "energy_from_the_grain_eV": 0.023, "k_mesh": [4, 4, 2], "energy_eV": -1140086.169510292, "stress_GPa": [[1.5392, -0.0, -0.0], [-0.0, -0.0526, 0.0205], [-0.0, 0.0205, -0.5545]], "total_site_moment_bohr_magnetons": 0.0, "start_made_by": "relaxation in the learned potential PET-OMat", "start_angstrom": {"symbols": ["Ir", "Ir", "Ir", "Ir", "Ir", "Ir", "Ir", "Ir", "Ir", "Ir", "Ir", "Ir", "Ir", "Ir", "Ir", "Ir", "Ir", "Ir", "Ir", "Ir", "Ir", "Ir", "Ir", "Ir", "Ir", "Ir", "Ir", "Ir", "Ir", "Ir", "Ir", "Ir", "Ir", "Ir", "Ir", "Ir", "Ir", "Ir", "Ir", "Ir", "Ir", "Ir", "Ir", "Ir", "Ir", "Ir", "Ir", "Ir", "Ir", "Ir", "Ir", "Ir", "Ir", "Ir", "Ir", "Ir", "Ir", "Ir", "Ir", "Ir", "Ir", "Ir", "Ir", "Ir", "Ir", "Ir", "Ir", "Ir", "Ir", "Ir", "Ir", "Ir", "Ir", "Ir", "Ir", "Ir", "Ir", "Ir", "Ir", "Ir", "Ir", "Mo", "Ir", "Ir", "Ir", "Ir", "Ir", "Ir", "Ir", "Ir", "Ir", "Ir", "Ir", "Ir", "Ir", "Ir"], "cell": [[8.154992, 0.0, 0.0], [0.0, 8.154992, 0.0], [0.0, 0.0, 21.099792]], "positions": [[0.668952, 7.560943, 16.385522], [2.038793, 1.571075, 17.005404], [0.680401, 3.924276, 17.551378], [2.038793, 6.142394, 18.237198], [0.68074, 0.252956, 18.911418], [2.038793, 2.533065, 19.512073], [0.677682, 4.781064, 20.146303], [2.038793, 7.02394, 20.801423], [0.679747, 1.174624, 0.333355], [2.038793, 3.421079, 0.982621], [0.679335, 5.669989, 1.618452], [2.038793, 7.946362, 2.221539], [0.679944, 2.057618, 2.893732], [2.038793, 4.276472, 3.571685], [0.680349, 6.618291, 4.130263], [2.038793, 0.643909, 4.744331], [2.038793, 3.463035, 15.285717], [0.664408, 5.653757, 14.678639], [2.038793, 7.984265, 14.128487], [0.688716, 2.063897, 13.418459], [2.038793, 4.310685, 12.774476], [0.682723, 6.592577, 12.172912], [2.038793, 0.679695, 11.527376], [0.688023, 2.929292, 10.866539], [2.038793, 5.237728, 10.255325], [0.675612, 7.482791, 9.598519], [2.038793, 1.583971, 8.967843], [0.677785, 3.862918, 8.356719], [2.038793, 6.12517, 7.691019], [0.68182, 0.19349, 7.013071], [2.038793, 2.534859, 6.459439], [0.680077, 4.713052, 5.83551], [3.408634, 7.560943, 16.385522], [4.757913, 1.587569, 17.04372], [3.397185, 3.924276, 17.551378], [4.757538, 6.145921, 18.234705], [3.396846, 0.252956, 18.911418], [4.758032, 2.534638, 19.521516], [3.399904, 4.781064, 20.146303], [4.755412, 7.023935, 20.799529], [3.397839, 1.174624, 0.333355], [4.757141, 3.422165, 0.986479], [3.398251, 5.669989, 1.618452], [4.756915, 7.943804, 2.226108], [3.397642, 2.057618, 2.893732], [4.757599, 4.275804, 3.57581], [3.397237, 6.618291, 4.130263], [4.75806, 0.642482, 4.747376], [4.728324, 3.427957, 15.28186], [3.413178, 5.653757, 14.678639], [4.750836, 7.987402, 14.11766], [3.38887, 2.063897, 13.418459], [4.780469, 4.349761, 12.799176], [3.394863, 6.592577, 12.172912], [4.761536, 0.685941, 11.536406], [3.389563, 2.929292, 10.866539], [4.761759, 5.244964, 10.261303], [3.401974, 7.482791, 9.598519], [4.760319, 1.58663, 8.9688], [3.3998, 3.862918, 8.356719], [4.755809, 6.122259, 7.693055], [3.395766, 0.19349, 7.013071], [4.758985, 2.536896, 6.45651], [3.397509, 4.713052, 5.83551], [6.116289, 7.572025, 16.374135], [7.474665, 1.587569, 17.04372], [6.116289, 3.955563, 17.497507], [7.47504, 6.145921, 18.234705], [6.116289, 0.25215, 18.924642], [7.474546, 2.534638, 19.521516], [6.116289, 4.777545, 20.139927], [7.477166, 7.023935, 20.799529], [6.116289, 1.175348, 0.3384], [7.475437, 3.422165, 0.986479], [6.116289, 5.670183, 1.614346], [7.475663, 7.943804, 2.226108], [6.116289, 2.056703, 2.892498], [7.474979, 4.275804, 3.57581], [6.116289, 6.615917, 4.127967], [7.474518, 0.642482, 4.747376], [7.504254, 3.427957, 15.28186], [6.116289, 5.559571, 14.792412], [7.481742, 7.987402, 14.11766], [6.116289, 2.048461, 13.439985], [7.452109, 4.349761, 12.799176], [6.116289, 6.584344, 12.239847], [7.471042, 0.685941, 11.536406], [6.116289, 2.941008, 10.895], [7.470819, 5.244964, 10.261303], [6.116289, 7.496258, 9.576508], [7.472259, 1.58663, 8.9688], [6.116289, 3.860674, 8.367236], [7.476769, 6.122259, 7.693055], [6.116289, 0.186161, 7.011004], [7.473593, 2.536896, 6.45651], [6.116289, 4.713609, 5.839169]]}, "relaxed_by_dft_angstrom": {"symbols": ["Ir", "Ir", "Ir", "Ir", "Ir", "Ir", "Ir", "Ir", "Ir", "Ir", "Ir", "Ir", "Ir", "Ir", "Ir", "Ir", "Ir", "Ir", "Ir", "Ir", "Ir", "Ir", "Ir", "Ir", "Ir", "Ir", "Ir", "Ir", "Ir", "Ir", "Ir", "Ir", "Ir", "Ir", "Ir", "Ir", "Ir", "Ir", "Ir", "Ir", "Ir", "Ir", "Ir", "Ir", "Ir", "Ir", "Ir", "Ir", "Ir", "Ir", "Ir", "Ir", "Ir", "Ir", "Ir", "Ir", "Ir", "Ir", "Ir", "Ir", "Ir", "Ir", "Ir", "Ir", "Ir", "Ir", "Ir", "Ir", "Ir", "Ir", "Ir", "Ir", "Ir", "Ir", "Ir", "Ir", "Ir", "Ir", "Ir", "Ir", "Ir", "Mo", "Ir", "Ir", "Ir", "Ir", "Ir", "Ir", "Ir", "Ir", "Ir", "Ir", "Ir", "Ir", "Ir", "Ir"], "cell": [[8.154992, 0.0, 0.0], [0.0, 8.154992, 0.0], [0.0, 0.0, 21.099792]], "positions": [[0.666165, 7.556522, 16.38812], [2.038793, 1.565259, 17.001009], [0.68739, 3.917526, 17.558862], [2.038793, 6.138925, 18.238536], [0.679907, 0.254268, 18.908532], [2.038793, 2.530466, 19.513896], [0.677008, 4.777478, 20.148955], [2.038793, 7.021415, 20.7994], [0.680398, 1.172191, 0.334109], [2.038793, 3.417819, 0.984429], [0.679963, 5.668338, 1.618108], [2.038793, 7.94639, 2.221238], [0.679089, 2.056937, 2.895685], [2.038793, 4.277317, 3.570906], [0.679919, 6.618053, 4.129836], [2.038793, 0.643745, 4.743615], [2.038793, 3.463084, 15.282991], [0.672016, 5.658403, 14.668484], [2.038793, 7.990683, 14.133562], [0.688354, 2.063518, 13.417362], [2.038793, 4.313135, 12.76661], [0.67968, 6.595222, 12.170444], [2.038793, 0.678636, 11.527559], [0.690814, 2.930725, 10.864815], [2.038793, 5.240334, 10.25028], [0.674731, 7.486382, 9.598864], [2.038793, 1.582225, 8.963169], [0.677065, 3.866509, 8.356238], [2.038793, 6.1268, 7.688911], [0.683302, 0.19579, 7.011484], [2.038793, 2.537465, 6.457676], [0.67998, 4.716357, 5.835066], [3.411421, 7.556522, 16.38812], [4.763209, 1.586421, 17.03786], [3.390196, 3.917526, 17.558862], [4.759864, 6.140979, 18.231569], [3.397679, 0.254268, 18.908532], [4.759666, 2.531345, 19.523514], [3.400578, 4.777478, 20.148955], [4.754838, 7.022897, 20.796746], [3.397187, 1.172191, 0.334109], [4.757071, 3.420233, 0.988196], [3.397623, 5.668338, 1.618108], [4.756396, 7.943373, 2.226396], [3.398497, 2.056937, 2.895685], [4.757834, 4.27647, 3.575334], [3.397667, 6.618053, 4.129836], [4.757059, 0.640744, 4.748368], [4.721979, 3.42784, 15.287032], [3.40557, 5.658403, 14.668484], [4.744047, 7.996512, 14.120374], [3.389232, 2.063518, 13.417362], [4.781011, 4.348372, 12.803589], [3.397906, 6.595222, 12.170444], [4.760191, 0.691182, 11.536779], [3.386772, 2.930725, 10.864815], [4.762488, 5.24517, 10.261288], [3.402855, 7.486382, 9.598864], [4.761685, 1.58876, 8.965727], [3.400521, 3.866509, 8.356238], [4.756199, 6.126437, 7.690372], [3.394284, 0.19579, 7.011484], [4.75978, 2.539732, 6.455184], [3.397606, 4.716357, 5.835066], [6.116289, 7.564513, 16.371629], [7.469369, 1.586421, 17.03786], [6.116289, 3.947468, 17.501091], [7.472714, 6.140979, 18.231569], [6.116289, 0.248112, 18.928651], [7.472912, 2.531345, 19.523514], [6.116289, 4.774476, 20.141124], [7.47774, 7.022897, 20.796746], [6.116289, 1.173362, 0.33985], [7.475507, 3.420233, 0.988196], [6.116289, 5.66833, 1.613693], [7.476182, 7.943373, 2.226396], [6.116289, 2.055521, 2.896032], [7.474744, 4.27647, 3.575334], [6.116289, 6.614725, 4.125765], [7.475519, 0.640744, 4.748368], [7.510599, 3.42784, 15.287032], [6.116289, 5.542578, 14.809751], [7.488531, 7.996512, 14.120374], [6.116289, 2.047091, 13.445308], [7.451567, 4.348372, 12.803589], [6.116289, 6.600071, 12.238618], [7.472387, 0.691182, 11.536779], [6.116289, 2.945558, 10.89522], [7.47009, 5.24517, 10.261288], [6.116289, 7.50146, 9.581017], [7.470893, 1.58876, 8.965727], [6.116289, 3.863835, 8.367825], [7.476379, 6.126437, 7.690372], [6.116289, 0.185637, 7.013193], [7.472798, 2.539732, 6.455184], [6.116289, 4.714748, 5.839008]]}}, {"cell": "Σ9(221) tilt boundary with one Mo", "site": "in place of one Ir, 0.0 Å from site 5, with like sites only 2.72 Å apart, 12 neighbours at 2.65–2.73 Å and the next at 3.79", "energy_from_the_grain_eV": 0.057, "k_mesh": [4, 4, 2], "energy_eV": -1140086.1352868944, "stress_GPa": [[1.5174, -0.0, -0.0], [-0.0, -0.0699, 0.1693], [-0.0, 0.1693, -0.7193]], "total_site_moment_bohr_magnetons": 0.0, "start_made_by": "relaxation in the learned potential PET-OMat", "start_angstrom": {"symbols": ["Ir", "Ir", "Ir", "Ir", "Ir", "Ir", "Ir", "Ir", "Ir", "Ir", "Ir", "Ir", "Ir", "Ir", "Ir", "Ir", "Ir", "Ir", "Ir", "Ir", "Ir", "Ir", "Ir", "Ir", "Ir", "Ir", "Ir", "Ir", "Ir", "Ir", "Ir", "Ir", "Ir", "Ir", "Ir", "Ir", "Ir", "Ir", "Ir", "Ir", "Ir", "Ir", "Ir", "Ir", "Ir", "Ir", "Ir", "Ir", "Ir", "Ir", "Ir", "Ir", "Ir", "Ir", "Ir", "Ir", "Ir", "Ir", "Ir", "Ir", "Ir", "Ir", "Ir", "Ir", "Ir", "Ir", "Ir", "Ir", "Ir", "Ir", "Ir", "Ir", "Ir", "Ir", "Ir", "Mo", "Ir", "Ir", "Ir", "Ir", "Ir", "Ir", "Ir", "Ir", "Ir", "Ir", "Ir", "Ir", "Ir", "Ir", "Ir", "Ir", "Ir", "Ir", "Ir", "Ir"], "cell": [[8.154992, 0.0, 0.0], [0.0, 8.154992, 0.0], [0.0, 0.0, 21.099792]], "positions": [[0.678531, 7.551737, 16.388678], [2.038141, 1.573277, 17.00096], [0.678687, 3.925093, 17.557643], [2.03509, 6.146444, 18.248027], [0.676809, 0.25749, 18.910695], [2.04542, 2.544124, 19.498341], [0.676517, 4.78202, 20.1542], [2.041669, 7.034917, 20.804243], [0.666478, 1.168753, 0.34627], [2.049711, 3.402298, 0.979896], [0.669819, 5.690711, 1.628766], [1.996729, 7.948069, 2.226956], [0.668444, 2.049616, 2.874581], [2.047549, 4.308188, 3.569333], [0.689736, 6.641437, 4.149326], [2.04331, 0.658843, 4.736368], [2.039083, 3.47039, 15.295128], [0.679783, 5.649448, 14.679762], [2.038794, 7.989159, 14.125623], [0.679681, 2.053181, 13.444079], [2.039009, 4.319861, 12.775883], [0.679904, 6.594268, 12.168425], [2.039244, 0.687531, 11.53569], [0.679834, 2.934177, 10.885818], [2.038762, 5.236902, 10.252739], [0.678944, 7.480338, 9.597408], [2.038769, 1.574574, 8.96983], [0.681214, 3.853245, 8.365458], [2.038625, 6.114843, 7.689329], [0.681216, 0.177996, 7.002944], [2.040783, 2.524806, 6.468677], [0.672688, 4.686932, 5.835115], [3.397959, 7.549187, 16.38951], [4.757776, 1.573277, 17.00096], [3.397959, 3.915015, 17.563403], [4.760828, 6.146444, 18.248027], [3.397959, 0.25662, 18.910962], [4.750497, 2.544124, 19.498341], [3.397959, 4.789294, 20.155711], [4.754248, 7.034917, 20.804243], [3.397959, 1.175993, 0.334321], [4.746206, 3.402298, 0.979896], [3.397959, 5.67949, 1.615011], [4.799188, 7.948069, 2.226956], [3.397959, 2.058737, 2.886965], [4.748368, 4.308188, 3.569333], [3.397959, 6.624109, 4.126492], [4.752607, 0.658843, 4.736368], [4.756834, 3.47039, 15.295128], [3.397959, 5.649682, 14.680973], [4.757123, 7.989159, 14.125623], [3.397959, 2.053764, 13.445053], [4.756908, 4.319861, 12.775883], [3.397959, 6.594249, 12.168757], [4.756673, 0.687531, 11.53569], [3.397959, 2.934212, 10.885984], [4.757155, 5.236902, 10.252739], [3.397959, 7.480208, 9.597113], [4.757148, 1.574574, 8.96983], [3.397959, 3.852317, 8.363905], [4.757292, 6.114843, 7.689329], [3.397959, 0.179573, 7.003313], [4.755134, 2.524806, 6.468677], [3.397959, 4.700807, 5.840639], [6.117386, 7.551737, 16.388678], [7.475455, 1.578567, 17.011036], [6.11723, 3.925093, 17.557643], [7.475455, 6.13545, 18.221692], [6.119108, 0.25749, 18.910695], [7.475455, 2.531314, 19.522697], [6.1194, 4.78202, 20.1542], [7.475455, 7.037619, 20.819288], [6.12944, 1.168753, 0.34627], [7.475455, 3.430084, 0.988912], [6.126098, 5.690711, 1.628766], [7.475455, 7.918938, 2.247573], [6.127473, 2.049616, 2.874581], [7.475455, 4.287946, 3.572201], [6.106181, 6.641437, 4.149326], [7.475455, 0.653322, 4.746822], [7.475455, 3.467891, 15.295098], [6.116135, 5.649448, 14.679762], [7.475455, 7.988073, 14.123681], [6.116236, 2.053181, 13.444079], [7.475455, 4.319514, 12.776589], [6.116013, 6.594268, 12.168425], [7.475455, 0.687986, 11.536478], [6.116083, 2.934177, 10.885818], [7.475455, 5.237251, 10.253799], [6.116973, 7.480338, 9.597408], [7.475455, 1.573418, 8.97118], [6.114703, 3.853245, 8.365458], [7.475455, 6.114842, 7.691883], [6.114701, 0.177996, 7.002944], [7.475455, 2.525754, 6.478731], [6.123229, 4.686932, 5.835115]]}, "relaxed_by_dft_angstrom": {"symbols": ["Ir", "Ir", "Ir", "Ir", "Ir", "Ir", "Ir", "Ir", "Ir", "Ir", "Ir", "Ir", "Ir", "Ir", "Ir", "Ir", "Ir", "Ir", "Ir", "Ir", "Ir", "Ir", "Ir", "Ir", "Ir", "Ir", "Ir", "Ir", "Ir", "Ir", "Ir", "Ir", "Ir", "Ir", "Ir", "Ir", "Ir", "Ir", "Ir", "Ir", "Ir", "Ir", "Ir", "Ir", "Ir", "Ir", "Ir", "Ir", "Ir", "Ir", "Ir", "Ir", "Ir", "Ir", "Ir", "Ir", "Ir", "Ir", "Ir", "Ir", "Ir", "Ir", "Ir", "Ir", "Ir", "Ir", "Ir", "Ir", "Ir", "Ir", "Ir", "Ir", "Ir", "Ir", "Ir", "Mo", "Ir", "Ir", "Ir", "Ir", "Ir", "Ir", "Ir", "Ir", "Ir", "Ir", "Ir", "Ir", "Ir", "Ir", "Ir", "Ir", "Ir", "Ir", "Ir", "Ir"], "cell": [[8.154992, 0.0, 0.0], [0.0, 8.154992, 0.0], [0.0, 0.0, 21.099792]], "positions": [[0.679625, 7.553647, 16.387365], [2.036509, 1.57433, 17.003622], [0.679119, 3.926133, 17.55746], [2.035052, 6.144822, 18.243434], [0.675244, 0.256496, 18.911229], [2.044823, 2.54596, 19.497971], [0.675906, 4.779802, 20.154305], [2.041297, 7.035711, 20.803054], [0.667524, 1.171375, 0.345558], [2.052175, 3.399005, 0.980383], [0.673993, 5.681746, 1.627325], [2.001379, 7.952543, 2.228035], [0.670473, 2.054132, 2.882729], [2.050504, 4.304999, 3.570286], [0.688926, 6.636849, 4.144713], [2.037962, 0.648846, 4.740967], [2.039667, 3.467123, 15.293753], [0.679316, 5.648196, 14.68102], [2.039449, 7.986253, 14.122533], [0.67824, 2.051343, 13.44523], [2.038083, 4.319391, 12.776049], [0.679659, 6.594021, 12.167603], [2.040136, 0.688275, 11.536997], [0.68003, 2.934833, 10.885108], [2.039406, 5.237979, 10.252164], [0.677854, 7.481963, 9.597021], [2.038705, 1.577319, 8.970833], [0.681217, 3.852379, 8.362695], [2.039677, 6.118365, 7.687966], [0.682792, 0.181606, 7.0062], [2.041958, 2.529584, 6.464156], [0.671343, 4.696515, 5.836838], [3.397959, 7.5544, 16.387559], [4.759408, 1.57433, 17.003622], [3.397959, 3.921305, 17.557986], [4.760866, 6.144822, 18.243434], [3.397959, 0.255497, 18.911808], [4.751094, 2.54596, 19.497971], [3.397959, 4.787819, 20.155015], [4.75462, 7.035711, 20.803054], [3.397959, 1.172035, 0.332011], [4.743742, 3.399005, 0.980383], [3.397959, 5.680772, 1.612823], [4.794538, 7.952543, 2.228035], [3.397959, 2.06356, 2.890989], [4.745413, 4.304999, 3.570286], [3.397959, 6.620978, 4.121172], [4.757955, 0.648846, 4.740967], [4.75625, 3.467123, 15.293753], [3.397959, 5.64825, 14.683446], [4.756468, 7.986253, 14.122533], [3.397959, 2.052911, 13.447448], [4.757834, 4.319391, 12.776049], [3.397959, 6.592885, 12.169179], [4.755781, 0.688275, 11.536997], [3.397959, 2.93554, 10.886625], [4.756511, 5.237979, 10.252164], [3.397959, 7.483064, 9.597928], [4.757212, 1.577319, 8.970833], [3.397959, 3.852929, 8.365865], [4.756241, 6.118365, 7.687966], [3.397959, 0.183554, 7.006289], [4.75396, 2.529584, 6.464156], [3.397959, 4.705973, 5.843183], [6.116293, 7.553647, 16.387365], [7.475455, 1.58025, 17.010407], [6.116798, 3.926133, 17.55746], [7.475455, 6.133952, 18.216155], [6.120673, 0.256496, 18.911229], [7.475455, 2.530041, 19.519218], [6.120012, 4.779802, 20.154305], [7.475455, 7.036611, 20.820424], [6.128393, 1.171375, 0.345558], [7.475455, 3.428088, 0.988228], [6.121925, 5.681746, 1.627325], [7.475455, 7.919424, 2.252894], [6.125445, 2.054132, 2.882729], [7.475455, 4.285359, 3.573176], [6.106991, 6.636849, 4.144713], [7.475455, 0.645418, 4.756108], [7.475455, 3.468568, 15.295451], [6.116601, 5.648196, 14.68102], [7.475455, 7.985487, 14.124365], [6.117678, 2.051343, 13.44523], [7.475455, 4.318698, 12.776248], [6.116258, 6.594021, 12.167603], [7.475455, 0.68737, 11.538169], [6.115887, 2.934833, 10.885108], [7.475455, 5.236635, 10.25112], [6.118063, 7.481963, 9.597021], [7.475455, 1.575636, 8.971775], [6.1147, 3.852379, 8.362695], [7.475455, 6.1158, 7.691321], [6.113126, 0.181606, 7.0062], [7.475455, 2.520671, 6.474563], [6.124574, 4.696515, 5.836838]]}}, {"cell": "clean Σ5(100) twist boundary", "k_mesh": [4, 4, 2], "energy_eV": -1194859.4701847893, "stress_GPa": [[1.1588, 0.0, -0.0], [0.0, 1.1588, -0.0], [-0.0, -0.0, -0.0754]], "total_site_moment_bohr_magnetons": 0.0, "start_made_by": "relaxation in the learned potential PET-OMat", "start_angstrom": {"symbols": ["Ir", "Ir", "Ir", "Ir", "Ir", "Ir", "Ir", "Ir", "Ir", "Ir", "Ir", "Ir", "Ir", "Ir", "Ir", "Ir", "Ir", "Ir", "Ir", "Ir", "Ir", "Ir", "Ir", "Ir", "Ir", "Ir", "Ir", "Ir", "Ir", "Ir", "Ir", "Ir", "Ir", "Ir", "Ir", "Ir", "Ir", "Ir", "Ir", "Ir", "Ir", "Ir", "Ir", "Ir", "Ir", "Ir", "Ir", "Ir", "Ir", "Ir", "Ir", "Ir", "Ir", "Ir", "Ir", "Ir", "Ir", "Ir", "Ir", "Ir", "Ir", "Ir", "Ir", "Ir", "Ir", "Ir", "Ir", "Ir", "Ir", "Ir", "Ir", "Ir", "Ir", "Ir", "Ir", "Ir", "Ir", "Ir", "Ir", "Ir", "Ir", "Ir", "Ir", "Ir", "Ir", "Ir", "Ir", "Ir", "Ir", "Ir", "Ir", "Ir", "Ir", "Ir", "Ir", "Ir", "Ir", "Ir", "Ir", "Ir"], "cell": [[8.154992, -2.718331, 0.0], [2.718331, 8.154992, 0.0], [0.0, 0.0, 19.742347]], "positions": [[7.869283, 2.595822, 15.988412], [2.447901, 2.577723, 15.988412], [2.449311, 5.312743, 15.67118], [10.605713, 5.329432, 15.988412], [7.902661, -0.125328, 15.988412], [9.24627, 3.935602, 17.812352], [3.807344, 3.971553, 17.812352], [6.508831, 1.234114, 17.812352], [1.090146, 1.235247, 17.849702], [9.263113, 1.236379, 17.812352], [10.581943, 5.308382, 0.010557], [7.881611, -0.101558, 0.010557], [7.890333, 2.572052, 0.010557], [2.471671, 2.598773, 0.010557], [2.449311, 5.312743, 0.010557], [1.090146, 1.235247, 1.913758], [9.263113, 1.236379, 1.951109], [9.24627, 3.935602, 1.951109], [3.807344, 3.971553, 1.951109], [6.508831, 1.234114, 1.951109], [2.447901, 2.577723, 3.775049], [2.449311, 5.312743, 4.09228], [5.169051, 2.611102, 3.775049], [7.902661, -0.125328, 3.775049], [7.869283, 2.595822, 3.775049], [8.715669, 2.313693, 13.646222], [2.73003, 3.424109, 13.646222], [10.323584, 4.483046, 13.646222], [7.056275, 0.1568, 13.646222], [1.090146, 1.235247, 13.963454], [2.449311, 5.312743, 11.784931], [4.635667, 3.695446, 11.822282], [6.784939, 2.062438, 11.822282], [8.987006, 0.408056, 11.822282], [8.417947, 4.211709, 11.822282], [7.087378, 0.163186, 9.88173], [1.090146, 1.235247, 9.88173], [8.684567, 2.307308, 9.88173], [2.736415, 3.393007, 9.88173], [10.317198, 4.514148, 9.88173], [8.987006, 0.408056, 7.941179], [2.981285, 1.493379, 7.941179], [2.449311, 5.312743, 7.978529], [4.635667, 3.695446, 7.941179], [6.784939, 2.062438, 7.941179], [2.73003, 3.424109, 6.117239], [10.323584, 4.483046, 6.117239], [7.056275, 0.1568, 6.117239], [1.090146, 1.235247, 5.800007], [8.715669, 2.313693, 6.117239], [2.432621, -0.122508, 15.988412], [7.884562, 5.296053, 15.988412], [5.167641, -0.123918, 15.67118], [5.169051, 2.611102, 15.988412], [5.184331, 5.311333, 15.988412], [3.809609, 1.217271, 17.812352], [6.525674, -1.465108, 17.812352], [3.7905, 6.670776, 17.812352], [6.526807, 3.953578, 17.849702], [6.544783, 6.673041, 17.812352], [5.145281, 2.590051, 0.010557], [5.163281, 5.335103, 0.010557], [2.453672, -0.146278, 0.010557], [7.908332, 5.317104, 0.010557], [5.167641, -0.123918, 0.010557], [6.526807, 3.953578, 1.913758], [6.544783, 6.673041, 1.951109], [3.809609, 1.217271, 1.951109], [6.525674, -1.465108, 1.951109], [3.7905, 6.670776, 1.951109], [7.884562, 5.296053, 3.775049], [5.167641, -0.123918, 4.09228], [10.605713, 5.329432, 3.775049], [5.184331, 5.311333, 3.775049], [2.432621, -0.122508, 3.775049], [3.279008, -0.404637, 13.646222], [8.166691, 6.14244, 13.646222], [4.886923, 1.764716, 13.646222], [4.337945, 5.593462, 13.646222], [6.526807, 3.953578, 13.963454], [5.167641, -0.123918, 11.784931], [7.353997, -1.741215, 11.822282], [4.066608, 7.499099, 11.822282], [6.268675, 5.844717, 11.822282], [2.981285, 1.493379, 11.822282], [4.369047, 5.599847, 9.88173], [6.526807, 3.953578, 9.88173], [3.247905, -0.411023, 9.88173], [8.173077, 6.111337, 9.88173], [4.880537, 1.795818, 9.88173], [6.268675, 5.844717, 7.941179], [8.417947, 4.211709, 7.941179], [5.167641, -0.123918, 7.978529], [7.353997, -1.741215, 7.941179], [4.066608, 7.499099, 7.941179], [8.166691, 6.14244, 6.117239], [4.886923, 1.764716, 6.117239], [4.337945, 5.593462, 6.117239], [6.526807, 3.953578, 5.800007], [3.279008, -0.404637, 6.117239]]}, "relaxed_by_dft_angstrom": {"symbols": ["Ir", "Ir", "Ir", "Ir", "Ir", "Ir", "Ir", "Ir", "Ir", "Ir", "Ir", "Ir", "Ir", "Ir", "Ir", "Ir", "Ir", "Ir", "Ir", "Ir", "Ir", "Ir", "Ir", "Ir", "Ir", "Ir", "Ir", "Ir", "Ir", "Ir", "Ir", "Ir", "Ir", "Ir", "Ir", "Ir", "Ir", "Ir", "Ir", "Ir", "Ir", "Ir", "Ir", "Ir", "Ir", "Ir", "Ir", "Ir", "Ir", "Ir", "Ir", "Ir", "Ir", "Ir", "Ir", "Ir", "Ir", "Ir", "Ir", "Ir", "Ir", "Ir", "Ir", "Ir", "Ir", "Ir", "Ir", "Ir", "Ir", "Ir", "Ir", "Ir", "Ir", "Ir", "Ir", "Ir", "Ir", "Ir", "Ir", "Ir", "Ir", "Ir", "Ir", "Ir", "Ir", "Ir", "Ir", "Ir", "Ir", "Ir", "Ir", "Ir", "Ir", "Ir", "Ir", "Ir", "Ir", "Ir", "Ir", "Ir"], "cell": [[8.154992, -2.718331, 0.0], [2.718331, 8.154992, 0.0], [0.0, 0.0, 19.742347]], "positions": [[7.865153, 2.603709, 15.983726], [2.440014, 2.573593, 15.983726], [2.449311, 5.312743, 15.682297], [10.6136, 5.333562, 15.983726], [7.906791, -0.133215, 15.983726], [9.245065, 3.939714, 17.816156], [3.808549, 3.967441, 17.816156], [6.512943, 1.235319, 17.816156], [1.090145, 1.235247, 17.852716], [9.259001, 1.235174, 17.816156], [10.582597, 5.306765, 0.010557], [7.879994, -0.102212, 0.010557], [7.89195, 2.572706, 0.010557], [2.471017, 2.60039, 0.010557], [2.449311, 5.312743, 0.010557], [1.090145, 1.235247, 1.910745], [9.259001, 1.235174, 1.947305], [9.245065, 3.939714, 1.947305], [3.808549, 3.967441, 1.947305], [6.512943, 1.235319, 1.947305], [2.440014, 2.573593, 3.779735], [2.449311, 5.312743, 4.081163], [5.176938, 2.615231, 3.779735], [7.906791, -0.133215, 3.779735], [7.865153, 2.603709, 3.779735], [8.723705, 2.317525, 13.650908], [2.726198, 3.432145, 13.650908], [10.327416, 4.47501, 13.650908], [7.04824, 0.152968, 13.650908], [1.090145, 1.235247, 13.952337], [2.449311, 5.312743, 11.781919], [4.632236, 3.692879, 11.818478], [6.787506, 2.059006, 11.818478], [8.984439, 0.411487, 11.818478], [8.421378, 4.214276, 11.818478], [7.088279, 0.161693, 9.88173], [1.090145, 1.235247, 9.88173], [8.683665, 2.308801, 9.88173], [2.734922, 3.392105, 9.88173], [10.318692, 4.51505, 9.88173], [8.984439, 0.411487, 7.944983], [2.984717, 1.495946, 7.944983], [2.449311, 5.312743, 7.981542], [4.632236, 3.692879, 7.944983], [6.787506, 2.059006, 7.944983], [2.726198, 3.432145, 6.112553], [10.327416, 4.47501, 6.112553], [7.04824, 0.152968, 6.112553], [1.090145, 1.235247, 5.811124], [8.723705, 2.317525, 6.112553], [2.428492, -0.114621, 15.983726], [7.876675, 5.291924, 15.983726], [5.167641, -0.123918, 15.682297], [5.176938, 2.615231, 15.983726], [5.188461, 5.303446, 15.983726], [3.808404, 1.221383, 17.816156], [6.526879, -1.46922, 17.816156], [3.794613, 6.671981, 17.816156], [6.526807, 3.953578, 17.852716], [6.540671, 6.671836, 17.816156], [5.145935, 2.588434, 0.010557], [5.161664, 5.334449, 0.010557], [2.455289, -0.145625, 0.010557], [7.907679, 5.318721, 0.010557], [5.167641, -0.123918, 0.010557], [6.526807, 3.953578, 1.910745], [6.540671, 6.671836, 1.947305], [3.808404, 1.221383, 1.947305], [6.526879, -1.46922, 1.947305], [3.794613, 6.671981, 1.947305], [7.876675, 5.291924, 3.779735], [5.167641, -0.123918, 4.081163], [10.6136, 5.333562, 3.779735], [5.188461, 5.303446, 3.779735], [2.428492, -0.114621, 3.779735], [3.287043, -0.400805, 13.650908], [8.162859, 6.150475, 13.650908], [4.890755, 1.75668, 13.650908], [4.329909, 5.58963, 13.650908], [6.526807, 3.953578, 13.952337], [5.167641, -0.123918, 11.781919], [7.350566, -1.743783, 11.818478], [4.069175, 7.495668, 11.818478], [6.266108, 5.848149, 11.818478], [2.984717, 1.495946, 11.818478], [4.369949, 5.598354, 9.88173], [6.526807, 3.953578, 9.88173], [3.247004, -0.40953, 9.88173], [8.171584, 6.110436, 9.88173], [4.88203, 1.796719, 9.88173], [6.266108, 5.848149, 7.944983], [8.421378, 4.214276, 7.944983], [5.167641, -0.123918, 7.981542], [7.350566, -1.743783, 7.944983], [4.069175, 7.495668, 7.944983], [8.162859, 6.150475, 6.112553], [4.890755, 1.75668, 6.112553], [4.329909, 5.58963, 6.112553], [6.526807, 3.953578, 5.811124], [3.287043, -0.400805, 6.112553]]}}, {"cell": "Σ5(100) twist boundary with one Mo", "site": "in place of one Ir, 0.1 Å from site 3, with like sites only 2.70 Å apart, 12 neighbours at 2.62–2.79 Å and the next at 3.80", "energy_from_the_grain_eV": -0.225, "k_mesh": [4, 4, 2], "energy_eV": -1187879.8582423544, "stress_GPa": [[0.8356, -0.0419, -0.1807], [-0.0419, 0.8389, -0.1302], [-0.1807, -0.1302, -0.0505]], "total_site_moment_bohr_magnetons": 0.0, "start_made_by": "relaxation in the learned potential PET-OMat", "start_angstrom": {"symbols": ["Ir", "Ir", "Ir", "Ir", "Ir", "Ir", "Ir", "Ir", "Ir", "Ir", "Ir", "Ir", "Ir", "Ir", "Ir", "Ir", "Ir", "Ir", "Ir", "Ir", "Ir", "Ir", "Ir", "Ir", "Ir", "Ir", "Ir", "Ir", "Ir", "Ir", "Ir", "Ir", "Mo", "Ir", "Ir", "Ir", "Ir", "Ir", "Ir", "Ir", "Ir", "Ir", "Ir", "Ir", "Ir", "Ir", "Ir", "Ir", "Ir", "Ir", "Ir", "Ir", "Ir", "Ir", "Ir", "Ir", "Ir", "Ir", "Ir", "Ir", "Ir", "Ir", "Ir", "Ir", "Ir", "Ir", "Ir", "Ir", "Ir", "Ir", "Ir", "Ir", "Ir", "Ir", "Ir", "Ir", "Ir", "Ir", "Ir", "Ir", "Ir", "Ir", "Ir", "Ir", "Ir", "Ir", "Ir", "Ir", "Ir", "Ir", "Ir", "Ir", "Ir", "Ir", "Ir", "Ir", "Ir", "Ir", "Ir", "Ir"], "cell": [[8.154992, -2.718331, 0.0], [2.718331, 8.154992, 0.0], [0.0, 0.0, 19.742347]], "positions": [[7.873446, 2.617598, 15.98447], [2.451554, 2.583573, 15.98686], [2.475435, 5.326767, 15.721075], [10.623932, 5.349244, 15.984485], [7.923459, -0.114145, 15.993653], [9.255622, 3.951004, 17.817199], [3.820734, 3.976908, 17.820122], [6.522571, 1.246872, 17.819156], [1.101893, 1.24877, 17.857649], [9.270566, 1.250951, 17.819418], [10.594315, 5.316217, 0.014331], [7.887677, -0.09259, 0.013449], [7.900546, 2.583414, 0.013619], [2.480954, 2.612076, 0.014859], [2.45945, 5.323283, 0.01674], [1.098076, 1.246121, 1.914585], [9.26648, 1.244828, 1.951383], [9.253067, 3.94828, 1.950626], [3.817865, 3.976747, 1.951845], [6.522102, 1.244698, 1.952337], [2.448658, 2.58417, 3.781312], [2.451992, 5.325079, 4.087559], [5.184901, 2.623772, 3.785848], [7.915533, -0.124702, 3.786876], [7.873074, 2.612757, 3.783475], [8.714125, 2.311813, 13.648221], [2.712886, 3.437699, 13.649932], [10.316465, 4.478169, 13.656535], [7.035915, 0.119967, 13.653876], [1.093993, 1.241843, 13.952539], [2.414062, 5.322463, 11.784706], [4.641838, 3.672563, 11.834835], [6.768898, 2.048253, 11.869133], [8.961414, 0.425789, 11.819731], [8.395411, 4.19267, 11.827526], [7.077309, 0.174658, 9.899273], [1.082911, 1.234049, 9.885058], [8.664521, 2.305244, 9.886322], [2.730109, 3.387106, 9.891711], [10.306706, 4.514105, 9.885321], [8.972988, 0.410058, 7.954186], [2.958964, 1.493446, 7.934131], [2.456784, 5.309929, 7.979204], [4.625638, 3.687581, 7.953692], [6.78077, 2.058584, 7.94697], [2.719855, 3.431937, 6.117067], [10.321936, 4.4766, 6.114631], [7.043548, 0.152049, 6.118963], [1.092153, 1.237949, 5.816207], [8.718962, 2.317558, 6.119315], [2.439091, -0.100872, 15.988866], [7.886536, 5.303556, 15.98754], [5.177479, -0.117464, 15.688073], [5.190357, 2.628611, 15.98686], [5.197095, 5.318197, 15.989818], [3.819829, 1.232794, 17.82006], [6.537836, -1.458968, 17.818787], [3.80559, 6.685074, 17.820231], [6.538781, 3.968783, 17.853988], [6.551802, 6.684087, 17.818468], [5.15671, 2.600255, 0.014728], [5.171149, 5.345222, 0.015996], [2.464652, -0.135012, 0.013472], [7.918121, 5.330376, 0.014646], [5.17796, -0.112701, 0.01578], [6.535462, 3.963141, 1.91511], [6.548623, 6.682012, 1.951495], [3.817622, 1.231251, 1.95113], [6.535209, -1.460348, 1.952058], [3.80345, 6.681761, 1.951377], [7.884605, 5.299864, 3.782347], [5.172336, -0.11535, 4.084029], [10.622358, 5.342904, 3.784176], [5.195798, 5.312973, 3.786643], [2.437349, -0.104274, 3.781042], [3.278573, -0.423528, 13.65126], [8.147199, 6.140029, 13.64361], [4.86864, 1.738916, 13.665159], [4.308434, 5.584036, 13.657153], [6.51892, 3.944413, 13.913342], [5.171719, -0.115011, 11.783837], [7.356275, -1.73171, 11.820708], [4.059576, 7.49042, 11.823287], [6.245479, 5.820561, 11.821542], [2.993635, 1.481486, 11.825759], [4.358297, 5.590501, 9.891259], [6.518976, 3.939031, 9.893129], [3.240079, -0.415348, 9.888917], [8.165308, 6.109631, 9.890926], [4.889044, 1.794561, 9.900022], [6.261317, 5.85844, 7.944812], [8.412717, 4.213013, 7.951638], [5.161214, -0.123155, 7.989244], [7.347119, -1.761238, 7.935962], [4.06539, 7.488837, 7.951843], [8.157528, 6.151681, 6.11617], [4.882733, 1.755839, 6.117091], [4.321597, 5.584921, 6.117214], [6.52224, 3.955113, 5.817795], [3.282608, -0.409673, 6.115113]]}, "relaxed_by_dft_angstrom": {"symbols": ["Ir", "Ir", "Ir", "Ir", "Ir", "Ir", "Ir", "Ir", "Ir", "Ir", "Ir", "Ir", "Ir", "Ir", "Ir", "Ir", "Ir", "Ir", "Ir", "Ir", "Ir", "Ir", "Ir", "Ir", "Ir", "Ir", "Ir", "Ir", "Ir", "Ir", "Ir", "Ir", "Mo", "Ir", "Ir", "Ir", "Ir", "Ir", "Ir", "Ir", "Ir", "Ir", "Ir", "Ir", "Ir", "Ir", "Ir", "Ir", "Ir", "Ir", "Ir", "Ir", "Ir", "Ir", "Ir", "Ir", "Ir", "Ir", "Ir", "Ir", "Ir", "Ir", "Ir", "Ir", "Ir", "Ir", "Ir", "Ir", "Ir", "Ir", "Ir", "Ir", "Ir", "Ir", "Ir", "Ir", "Ir", "Ir", "Ir", "Ir", "Ir", "Ir", "Ir", "Ir", "Ir", "Ir", "Ir", "Ir", "Ir", "Ir", "Ir", "Ir", "Ir", "Ir", "Ir", "Ir", "Ir", "Ir", "Ir", "Ir"], "cell": [[8.154992, -2.718331, 0.0], [2.718331, 8.154992, 0.0], [0.0, 0.0, 19.742347]], "positions": [[7.880417, 2.617337, 15.9865], [2.457485, 2.583894, 15.985844], [2.476515, 5.328032, 15.709298], [10.624846, 5.349001, 15.983885], [7.925286, -0.10941, 15.994154], [9.257267, 3.951489, 17.816961], [3.822646, 3.979717, 17.819916], [6.524297, 1.249475, 17.820047], [1.103606, 1.249241, 17.855932], [9.2746, 1.251064, 17.820881], [10.595831, 5.317872, 0.013697], [7.890786, -0.091022, 0.013996], [7.901721, 2.584763, 0.014142], [2.482583, 2.612208, 0.014844], [2.460423, 5.324192, 0.014782], [1.10025, 1.247133, 1.914254], [9.268692, 1.246882, 1.952823], [9.254975, 3.950304, 1.950067], [3.819575, 3.977725, 1.95239], [6.52357, 1.246536, 1.950983], [2.450981, 2.586243, 3.781442], [2.45197, 5.324854, 4.084581], [5.186017, 2.623884, 3.786043], [7.914828, -0.122281, 3.78605], [7.87397, 2.614177, 3.78395], [8.715502, 2.310263, 13.650068], [2.710441, 3.433926, 13.648607], [10.316658, 4.478795, 13.654969], [7.037406, 0.122363, 13.655693], [1.088913, 1.23742, 13.952375], [2.408295, 5.320418, 11.784552], [4.637167, 3.670003, 11.832578], [6.759621, 2.049696, 11.888625], [8.965547, 0.424739, 11.820323], [8.391752, 4.192797, 11.827033], [7.07566, 0.171751, 9.89445], [1.0813, 1.232522, 9.885132], [8.662712, 2.304123, 9.881527], [2.729594, 3.384933, 9.889064], [10.303233, 4.515576, 9.886364], [8.969763, 0.409194, 7.955586], [2.959565, 1.493883, 7.936421], [2.454831, 5.309699, 7.978034], [4.626415, 3.686525, 7.952552], [6.778686, 2.05743, 7.947888], [2.719341, 3.428288, 6.118193], [10.322004, 4.480061, 6.114094], [7.044893, 0.148433, 6.118405], [1.092966, 1.233273, 5.810552], [8.719114, 2.315612, 6.120206], [2.438398, -0.101416, 15.986363], [7.888609, 5.304, 15.986982], [5.176351, -0.117618, 15.693326], [5.193248, 2.627688, 15.989176], [5.196324, 5.31819, 15.988591], [3.821132, 1.230817, 17.818547], [6.54003, -1.455187, 17.817248], [3.80629, 6.686954, 17.8203], [6.543693, 3.969947, 17.854823], [6.554936, 6.683933, 17.817945], [5.156862, 2.601346, 0.012836], [5.172568, 5.345591, 0.014778], [2.466485, -0.134994, 0.013417], [7.920455, 5.332187, 0.015366], [5.179758, -0.111344, 0.014036], [6.536519, 3.964909, 1.915618], [6.550206, 6.683029, 1.950885], [3.820479, 1.232286, 1.950881], [6.536683, -1.459693, 1.951195], [3.803785, 6.682201, 1.950314], [7.885485, 5.301553, 3.782922], [5.173797, -0.114491, 4.087658], [10.623403, 5.342302, 3.782984], [5.195349, 5.316547, 3.787062], [2.440417, -0.101846, 3.778972], [3.27245, -0.423544, 13.650042], [8.150476, 6.141322, 13.645535], [4.862345, 1.738804, 13.672855], [4.305569, 5.585132, 13.655457], [6.514573, 3.951369, 13.921585], [5.172584, -0.11677, 11.786377], [7.352235, -1.72711, 11.820976], [4.056677, 7.488247, 11.820996], [6.251185, 5.813659, 11.826338], [2.99407, 1.481255, 11.825618], [4.35708, 5.589507, 9.894094], [6.515878, 3.935841, 9.890899], [3.237533, -0.420927, 9.88758], [8.161624, 6.105404, 9.890895], [4.885894, 1.790498, 9.893896], [6.260337, 5.856686, 7.941391], [8.409377, 4.209722, 7.950969], [5.16044, -0.121627, 7.98783], [7.344166, -1.760871, 7.937779], [4.063554, 7.488305, 7.953308], [8.15788, 6.150214, 6.117532], [4.881153, 1.755623, 6.114963], [4.320072, 5.587242, 6.117666], [6.52188, 3.953651, 5.822944], [3.277672, -0.41215, 6.115021]]}}, {"cell": "Σ5(100) twist boundary with one Mo", "site": "in place of one Ir, 0.1 Å from site 2, 12 neighbours at 2.74–2.87 Å and the next at 3.82", "energy_from_the_grain_eV": 0.167, "k_mesh": [4, 4, 2], "energy_eV": -1187879.4656957078, "stress_GPa": [[0.9123, 0.0, -0.0], [0.0, 0.9123, -0.0], [-0.0, -0.0, -0.4095]], "total_site_moment_bohr_magnetons": 0.0, "start_made_by": "relaxation in the learned potential PET-OMat", "start_angstrom": {"symbols": ["Ir", "Ir", "Ir", "Ir", "Ir", "Ir", "Ir", "Ir", "Ir", "Ir", "Ir", "Ir", "Ir", "Ir", "Ir", "Ir", "Ir", "Ir", "Ir", "Ir", "Ir", "Ir", "Ir", "Ir", "Ir", "Ir", "Ir", "Ir", "Ir", "Ir", "Ir", "Ir", "Ir", "Ir", "Ir", "Ir", "Ir", "Ir", "Ir", "Ir", "Ir", "Ir", "Ir", "Ir", "Ir", "Ir", "Ir", "Ir", "Mo", "Ir", "Ir", "Ir", "Ir", "Ir", "Ir", "Ir", "Ir", "Ir", "Ir", "Ir", "Ir", "Ir", "Ir", "Ir", "Ir", "Ir", "Ir", "Ir", "Ir", "Ir", "Ir", "Ir", "Ir", "Ir", "Ir", "Ir", "Ir", "Ir", "Ir", "Ir", "Ir", "Ir", "Ir", "Ir", "Ir", "Ir", "Ir", "Ir", "Ir", "Ir", "Ir", "Ir", "Ir", "Ir", "Ir", "Ir", "Ir", "Ir", "Ir", "Ir"], "cell": [[8.154992, -2.718331, 0.0], [2.718331, 8.154992, 0.0], [0.0, 0.0, 19.742347]], "positions": [[7.866617, 2.608013, 15.988104], [2.441135, 2.57667, 15.987219], [2.450028, 5.316212, 15.686098], [10.613913, 5.337423, 15.987219], [7.9079, -0.129342, 15.987219], [9.244473, 3.945802, 17.821062], [3.810576, 3.968291, 17.821062], [6.516279, 1.240098, 17.821062], [1.090862, 1.238716, 17.855683], [9.260353, 1.239032, 17.818771], [10.582814, 5.310232, 0.013887], [7.88071, -0.098243, 0.013887], [7.895982, 2.578169, 0.013927], [2.472235, 2.60386, 0.013887], [2.450028, 5.316212, 0.011394], [1.090862, 1.238716, 1.913091], [9.259666, 1.236213, 1.952167], [9.23666, 3.93363, 1.941639], [3.818389, 3.980463, 1.941639], [6.504107, 1.24791, 1.941639], [2.430061, 2.569676, 3.780057], [2.450028, 5.316212, 4.087971], [5.173061, 2.61848, 3.782994], [7.914895, -0.140417, 3.780057], [7.86609, 2.602584, 3.782994], [8.721716, 2.319651, 13.655246], [2.726107, 3.437404, 13.656028], [10.32894, 4.476689, 13.656028], [7.047168, 0.155629, 13.656028], [1.090862, 1.238716, 13.955213], [2.450028, 5.316212, 11.786751], [4.632552, 3.694127, 11.825847], [6.790445, 2.062074, 11.825847], [8.985801, 0.415243, 11.821907], [8.422496, 4.219966, 11.825847], [7.092119, 0.165953, 9.886427], [1.090862, 1.238716, 9.895529], [8.684513, 2.329373, 9.899886], [2.73643, 3.39245, 9.886427], [10.318618, 4.521643, 9.886427], [8.987332, 0.397391, 7.936709], [2.96787, 1.497239, 7.936709], [2.450028, 5.316212, 7.986384], [4.628909, 3.69737, 7.950997], [6.787201, 2.058431, 7.950997], [2.718055, 3.431999, 6.115014], [10.336993, 4.482093, 6.115014], [7.052572, 0.147577, 6.115014], [1.090862, 1.238716, 5.91642], [8.716447, 2.30445, 6.113816], [2.428817, -0.111556, 15.987219], [7.876556, 5.296139, 15.988104], [5.168358, -0.12045, 15.686098], [5.178491, 2.617953, 15.988104], [5.188431, 5.306079, 15.988104], [3.80951, 1.224217, 17.818771], [6.527206, -1.465116, 17.818771], [3.794695, 6.67506, 17.818771], [6.527524, 3.957046, 17.854384], [6.538769, 6.673995, 17.821062], [5.148646, 2.588589, 0.013927], [5.159066, 5.335923, 0.013927], [2.456007, -0.142657, 0.013887], [7.906402, 5.325504, 0.013927], [5.168358, -0.12045, 0.011394], [6.527524, 3.957046, 1.917759], [6.550941, 6.666183, 1.941639], [3.806691, 1.224904, 1.952167], [6.530026, -1.465803, 1.952167], [3.795382, 6.677879, 1.952167], [7.881986, 5.295612, 3.782994], [5.168358, -0.12045, 4.087971], [10.624987, 5.344417, 3.780057], [5.188958, 5.311509, 3.782994], [2.421823, -0.100481, 3.780057], [3.28955, -0.396528, 13.656028], [8.164918, 6.151238, 13.655246], [4.89013, 1.762854, 13.655246], [4.333332, 5.594442, 13.655246], [6.527524, 3.957046, 13.959953], [5.168358, -0.12045, 11.786751], [7.350996, -1.73967, 11.821907], [4.069247, 7.49885, 11.821907], [6.264603, 5.852018, 11.825847], [2.985721, 1.498771, 11.821907], [4.370535, 5.584719, 9.899886], [6.527524, 3.957046, 9.887411], [3.244597, -0.406853, 9.886427], [8.155198, 6.114036, 9.899886], [4.89985, 1.800057, 9.899886], [6.267846, 5.855661, 7.950997], [8.426139, 4.216723, 7.950997], [5.168358, -0.12045, 7.986384], [7.368848, -1.738138, 7.936709], [4.067716, 7.516701, 7.936709], [8.18012, 6.145969, 6.113816], [4.874928, 1.768123, 6.113816], [4.3386, 5.609643, 6.113816], [6.527524, 3.957046, 5.816066], [3.284146, -0.388476, 6.115014]]}, "relaxed_by_dft_angstrom": {"symbols": ["Ir", "Ir", "Ir", "Ir", "Ir", "Ir", "Ir", "Ir", "Ir", "Ir", "Ir", "Ir", "Ir", "Ir", "Ir", "Ir", "Ir", "Ir", "Ir", "Ir", "Ir", "Ir", "Ir", "Ir", "Ir", "Ir", "Ir", "Ir", "Ir", "Ir", "Ir", "Ir", "Ir", "Ir", "Ir", "Ir", "Ir", "Ir", "Ir", "Ir", "Ir", "Ir", "Ir", "Ir", "Ir", "Ir", "Ir", "Ir", "Mo", "Ir", "Ir", "Ir", "Ir", "Ir", "Ir", "Ir", "Ir", "Ir", "Ir", "Ir", "Ir", "Ir", "Ir", "Ir", "Ir", "Ir", "Ir", "Ir", "Ir", "Ir", "Ir", "Ir", "Ir", "Ir", "Ir", "Ir", "Ir", "Ir", "Ir", "Ir", "Ir", "Ir", "Ir", "Ir", "Ir", "Ir", "Ir", "Ir", "Ir", "Ir", "Ir", "Ir", "Ir", "Ir", "Ir", "Ir", "Ir", "Ir", "Ir", "Ir"], "cell": [[8.154992, -2.718331, 0.0], [2.718331, 8.154992, 0.0], [0.0, 0.0, 19.742347]], "positions": [[7.868779, 2.608065, 15.98966], [2.442733, 2.57637, 15.986312], [2.450028, 5.316212, 15.686949], [10.612315, 5.337722, 15.986312], [7.9082, -0.127745, 15.986312], [9.245276, 3.944841, 17.820753], [3.809772, 3.969252, 17.820753], [6.515318, 1.239295, 17.820753], [1.090862, 1.238716, 17.853406], [9.260514, 1.23853, 17.819116], [10.583268, 5.311083, 0.013594], [7.88156, -0.098698, 0.013594], [7.895347, 2.576343, 0.013247], [2.47178, 2.60301, 0.013594], [2.450028, 5.316212, 0.013247], [1.090862, 1.238716, 1.917747], [9.261807, 1.23891, 1.953509], [9.237357, 3.936347, 1.94053], [3.817691, 3.977746, 1.94053], [6.506824, 1.247213, 1.94053], [2.431621, 2.57414, 3.77679], [2.450028, 5.316212, 4.089545], [5.177181, 2.617582, 3.783568], [7.91043, -0.138857, 3.77679], [7.866988, 2.606704, 3.783568], [8.720774, 2.321243, 13.655457], [2.725773, 3.437369, 13.655051], [10.329274, 4.476724, 13.655051], [7.047201, 0.155296, 13.655051], [1.090862, 1.238716, 13.957722], [2.450028, 5.316212, 11.784986], [4.632763, 3.690994, 11.826439], [6.793577, 2.062285, 11.826439], [8.987094, 0.414775, 11.82127], [8.422285, 4.223099, 11.826439], [7.090455, 0.167099, 9.8853], [1.090862, 1.238716, 9.89626], [8.68428, 2.329689, 9.90129], [2.737576, 3.394115, 9.8853], [10.317472, 4.519978, 9.8853], [8.990252, 0.39702, 7.934612], [2.967498, 1.494318, 7.934612], [2.450028, 5.316212, 7.986486], [4.62904, 3.700131, 7.94997], [6.784439, 2.058563, 7.94997], [2.718657, 3.431872, 6.115296], [10.33639, 4.48222, 6.115296], [7.052698, 0.14818, 6.115296], [1.090862, 1.238716, 5.929431], [8.713035, 2.300483, 6.11409], [2.428517, -0.113154, 15.986312], [7.876505, 5.298301, 15.98966], [5.168358, -0.12045, 15.686949], [5.178543, 2.615792, 15.98966], [5.186269, 5.306027, 15.98966], [3.809008, 1.224056, 17.819116], [6.527709, -1.464956, 17.819116], [3.794534, 6.675562, 17.819116], [6.527524, 3.957046, 17.853632], [6.539729, 6.674798, 17.820753], [5.146821, 2.589223, 0.013247], [5.159701, 5.337749, 0.013247], [2.455156, -0.142202, 0.013594], [7.908227, 5.32487, 0.013247], [5.168358, -0.12045, 0.013247], [6.527524, 3.957046, 1.912569], [6.548224, 6.666879, 1.94053], [3.809387, 1.222763, 1.953509], [6.52733, -1.463662, 1.953509], [3.79324, 6.675183, 1.953509], [7.877867, 5.29651, 3.783568], [5.168358, -0.12045, 4.089545], [10.623427, 5.339953, 3.77679], [5.18806, 5.307389, 3.783568], [2.426287, -0.102042, 3.77679], [3.289516, -0.396195, 13.655051], [8.163327, 6.150296, 13.655457], [4.891721, 1.763796, 13.655457], [4.334274, 5.592849, 13.655457], [6.527524, 3.957046, 13.965604], [5.168358, -0.12045, 11.784986], [7.351464, -1.738376, 11.82127], [4.067954, 7.499318, 11.82127], [6.261471, 5.851808, 11.826439], [2.985252, 1.497477, 11.82127], [4.370768, 5.584403, 9.90129], [6.527524, 3.957046, 9.886764], [3.246262, -0.407998, 9.8853], [8.154881, 6.113802, 9.90129], [4.900167, 1.800291, 9.90129], [6.270609, 5.85553, 7.94997], [8.426008, 4.213961, 7.94997], [5.168358, -0.12045, 7.986486], [7.369219, -1.735218, 7.934612], [4.064796, 7.517073, 7.934612], [8.184087, 6.142558, 6.11409], [4.87096, 1.771535, 6.11409], [4.342013, 5.61361, 6.11409], [6.527524, 3.957046, 5.816548], [3.284019, -0.389079, 6.115296]]}}, {"cell": "Σ5(100) twist boundary with one Mo", "site": "in place of one Ir, 0.0 Å from site 4, 12 neighbours at 2.70–2.71 Å and the next at 3.81", "energy_from_the_grain_eV": 0.286, "k_mesh": [4, 4, 2], "energy_eV": -1187879.346954422, "stress_GPa": [[0.889, 0.0, -0.0], [0.0, 0.889, -0.0], [-0.0, -0.0, -0.3493]], "total_site_moment_bohr_magnetons": 0.0, "start_made_by": "relaxation in the learned potential PET-OMat", "start_angstrom": {"symbols": ["Ir", "Ir", "Ir", "Ir", "Ir", "Ir", "Ir", "Ir", "Ir", "Ir", "Ir", "Ir", "Ir", "Ir", "Ir", "Ir", "Ir", "Ir", "Ir", "Ir", "Ir", "Ir", "Ir", "Ir", "Ir", "Ir", "Ir", "Ir", "Ir", "Ir", "Ir", "Ir", "Ir", "Ir", "Ir", "Ir", "Ir", "Ir", "Ir", "Ir", "Ir", "Ir", "Ir", "Ir", "Ir", "Ir", "Ir", "Ir", "Ir", "Ir", "Ir", "Ir", "Ir", "Ir", "Ir", "Ir", "Ir", "Ir", "Ir", "Ir", "Ir", "Ir", "Ir", "Ir", "Mo", "Ir", "Ir", "Ir", "Ir", "Ir", "Ir", "Ir", "Ir", "Ir", "Ir", "Ir", "Ir", "Ir", "Ir", "Ir", "Ir", "Ir", "Ir", "Ir", "Ir", "Ir", "Ir", "Ir", "Ir", "Ir", "Ir", "Ir", "Ir", "Ir", "Ir", "Ir", "Ir", "Ir", "Ir", "Ir"], "cell": [[8.154992, -2.718331, 0.0], [2.718331, 8.154992, 0.0], [0.0, 0.0, 19.742347]], "positions": [[7.875678, 2.616061, 15.980155], [2.431848, 2.58687, 15.980155], [2.450028, 5.316212, 15.678815], [10.6232, 5.327223, 15.980155], [7.905916, -0.12959, 15.990551], [9.242334, 3.942865, 17.820009], [3.812715, 3.971228, 17.820009], [6.501955, 1.227659, 17.826911], [1.090863, 1.238716, 17.859149], [9.260036, 1.235194, 17.820009], [10.560255, 5.314064, 0.015299], [7.86824, -0.101044, 0.015299], [7.888837, 2.553115, 0.015299], [2.494794, 2.600029, 0.015299], [2.450028, 5.316212, 0.015299], [1.090863, 1.238716, 1.913797], [9.260036, 1.235194, 1.952936], [9.242334, 3.942865, 1.952936], [3.812715, 3.971228, 1.952936], [6.501955, 1.227659, 1.946034], [2.431848, 2.58687, 3.792789], [2.450028, 5.316212, 4.094128], [5.177499, 2.617107, 3.782394], [7.905916, -0.12959, 3.782394], [7.875678, 2.616061, 3.792789], [8.723381, 2.322539, 13.651881], [2.725369, 3.434572, 13.651881], [10.329679, 4.47952, 13.651881], [7.048901, 0.158043, 13.657834], [1.090863, 1.238716, 13.954427], [2.450028, 5.316212, 11.783375], [4.631244, 3.694594, 11.822277], [6.786737, 2.0629, 11.823414], [8.983402, 0.416665, 11.822277], [8.423804, 4.219499, 11.822277], [7.088029, 0.165511, 9.886472], [1.090863, 1.238716, 9.886472], [8.682702, 2.313169, 9.886472], [2.73474, 3.393893, 9.886472], [10.320308, 4.520199, 9.886472], [8.983402, 0.416665, 7.950667], [2.985009, 1.497929, 7.949531], [2.450028, 5.316212, 7.98957], [4.631244, 3.694594, 7.950667], [6.786737, 2.0629, 7.949531], [2.725369, 3.434572, 6.121065], [10.329679, 4.47952, 6.121065], [7.048901, 0.158043, 6.115112], [1.090863, 1.238716, 5.818518], [8.723381, 2.322539, 6.121065], [2.430802, -0.111308, 15.990551], [7.877548, 5.296985, 15.990551], [5.168359, -0.12045, 15.694126], [5.177499, 2.617107, 15.990551], [5.17937, 5.298032, 15.980155], [3.82025, 1.213147, 17.826911], [6.516467, -1.454047, 17.826911], [3.795012, 6.678898, 17.820009], [6.527524, 3.957046, 17.859149], [6.553093, 6.686434, 17.826911], [5.148952, 2.579432, 0.015299], [5.166211, 5.360977, 0.015299], [2.468477, -0.139856, 0.015299], [7.906096, 5.334661, 0.015299], [5.168359, -0.12045, 0.015299], [6.527524, 3.957046, 1.913797], [6.553093, 6.686434, 1.946034], [3.82025, 1.213147, 1.946034], [6.516467, -1.454047, 1.946034], [3.795012, 6.678898, 1.952936], [7.877548, 5.296985, 3.782394], [5.168359, -0.12045, 4.078817], [10.6232, 5.327223, 3.792789], [5.17937, 5.298032, 3.792789], [2.430802, -0.111308, 3.782394], [3.287818, -0.398943, 13.657834], [8.165183, 6.154, 13.657834], [4.889865, 1.760091, 13.657834], [4.331667, 5.591553, 13.651881], [6.527524, 3.957046, 13.954427], [5.168359, -0.12045, 11.788101], [7.351709, -1.738828, 11.823414], [4.071646, 7.497428, 11.822277], [6.268311, 5.851192, 11.823414], [2.985009, 1.497929, 11.823414], [4.372347, 5.600924, 9.886472], [6.527524, 3.957046, 9.886472], [3.248688, -0.406411, 9.886472], [8.172651, 6.114872, 9.886472], [4.882397, 1.799221, 9.886472], [6.268311, 5.851192, 7.949531], [8.423804, 4.219499, 7.950667], [5.168359, -0.12045, 7.984844], [7.351709, -1.738828, 7.949531], [4.071646, 7.497428, 7.950667], [8.165183, 6.154, 6.115112], [4.889865, 1.760091, 6.115112], [4.331667, 5.591553, 6.121065], [6.527524, 3.957046, 5.818518], [3.287818, -0.398943, 6.115112]]}, "relaxed_by_dft_angstrom": {"symbols": ["Ir", "Ir", "Ir", "Ir", "Ir", "Ir", "Ir", "Ir", "Ir", "Ir", "Ir", "Ir", "Ir", "Ir", "Ir", "Ir", "Ir", "Ir", "Ir", "Ir", "Ir", "Ir", "Ir", "Ir", "Ir", "Ir", "Ir", "Ir", "Ir", "Ir", "Ir", "Ir", "Ir", "Ir", "Ir", "Ir", "Ir", "Ir", "Ir", "Ir", "Ir", "Ir", "Ir", "Ir", "Ir", "Ir", "Ir", "Ir", "Ir", "Ir", "Ir", "Ir", "Ir", "Ir", "Ir", "Ir", "Ir", "Ir", "Ir", "Ir", "Ir", "Ir", "Ir", "Ir", "Mo", "Ir", "Ir", "Ir", "Ir", "Ir", "Ir", "Ir", "Ir", "Ir", "Ir", "Ir", "Ir", "Ir", "Ir", "Ir", "Ir", "Ir", "Ir", "Ir", "Ir", "Ir", "Ir", "Ir", "Ir", "Ir", "Ir", "Ir", "Ir", "Ir", "Ir", "Ir", "Ir", "Ir", "Ir", "Ir"], "cell": [[8.154992, -2.718331, 0.0], [2.718331, 8.154992, 0.0], [0.0, 0.0, 19.742347]], "positions": [[7.875678, 2.616061, 15.980155], [2.431848, 2.58687, 15.980155], [2.450028, 5.316212, 15.678816], [10.6232, 5.327223, 15.980155], [7.905916, -0.129591, 15.990551], [9.242334, 3.942865, 17.820009], [3.812715, 3.971228, 17.820009], [6.501955, 1.227659, 17.826911], [1.090863, 1.238716, 17.859148], [9.260036, 1.235194, 17.820009], [10.560255, 5.314064, 0.015299], [7.86824, -0.101044, 0.015299], [7.888837, 2.553115, 0.015299], [2.494794, 2.600029, 0.015299], [2.450028, 5.316212, 0.015299], [1.090863, 1.238716, 1.913796], [9.260036, 1.235194, 1.952936], [9.242334, 3.942865, 1.952936], [3.812715, 3.971228, 1.952936], [6.501955, 1.227659, 1.946034], [2.431848, 2.58687, 3.792789], [2.450028, 5.316212, 4.094129], [5.1775, 2.617107, 3.782394], [7.905916, -0.129591, 3.782394], [7.875678, 2.616061, 3.792789], [8.723381, 2.32254, 13.65188], [2.725369, 3.434572, 13.65188], [10.329679, 4.47952, 13.65188], [7.0489, 0.158043, 13.657833], [1.090863, 1.238716, 13.954427], [2.450028, 5.316212, 11.783375], [4.631244, 3.694594, 11.822277], [6.786737, 2.0629, 11.823414], [8.983402, 0.416665, 11.822277], [8.423804, 4.219499, 11.822277], [7.088029, 0.165511, 9.886472], [1.090863, 1.238716, 9.886472], [8.682702, 2.313169, 9.886472], [2.73474, 3.393893, 9.886472], [10.320308, 4.520199, 9.886472], [8.983402, 0.416665, 7.950667], [2.985009, 1.497929, 7.949531], [2.450028, 5.316212, 7.98957], [4.631244, 3.694594, 7.950667], [6.786737, 2.0629, 7.949531], [2.725369, 3.434572, 6.121064], [10.329679, 4.47952, 6.121064], [7.0489, 0.158043, 6.115111], [1.090863, 1.238716, 5.818518], [8.723381, 2.32254, 6.121064], [2.430802, -0.111309, 15.990551], [7.877549, 5.296985, 15.990551], [5.168359, -0.12045, 15.694127], [5.1775, 2.617107, 15.990551], [5.17937, 5.298032, 15.980155], [3.82025, 1.213147, 17.826911], [6.516467, -1.454046, 17.826911], [3.795012, 6.678898, 17.820009], [6.527524, 3.957046, 17.859148], [6.553093, 6.686434, 17.826911], [5.148952, 2.579432, 0.015299], [5.166211, 5.360977, 0.015299], [2.468477, -0.139856, 0.015299], [7.906096, 5.334661, 0.015299], [5.168359, -0.12045, 0.015299], [6.527524, 3.957046, 1.913796], [6.553093, 6.686434, 1.946034], [3.82025, 1.213147, 1.946034], [6.516467, -1.454046, 1.946034], [3.795012, 6.678898, 1.952936], [7.877549, 5.296985, 3.782394], [5.168359, -0.12045, 4.078818], [10.6232, 5.327223, 3.792789], [5.17937, 5.298032, 3.792789], [2.430802, -0.111309, 3.782394], [3.287817, -0.398943, 13.657833], [8.165183, 6.154001, 13.657833], [4.889865, 1.760092, 13.657833], [4.331667, 5.591553, 13.65188], [6.527524, 3.957046, 13.954427], [5.168359, -0.12045, 11.788101], [7.351709, -1.738828, 11.823414], [4.071646, 7.497428, 11.822277], [6.268311, 5.851192, 11.823414], [2.985009, 1.497929, 11.823414], [4.372347, 5.600924, 9.886472], [6.527524, 3.957046, 9.886472], [3.248688, -0.406411, 9.886472], [8.172651, 6.114872, 9.886472], [4.882397, 1.799221, 9.886472], [6.268311, 5.851192, 7.949531], [8.423804, 4.219499, 7.950667], [5.168359, -0.12045, 7.984844], [7.351709, -1.738828, 7.949531], [4.071646, 7.497428, 7.950667], [8.165183, 6.154001, 6.115111], [4.889865, 1.760092, 6.115111], [4.331667, 5.591553, 6.121064], [6.527524, 3.957046, 5.818518], [3.287817, -0.398943, 6.115111]]}}], "run_times": ["r²SCAN equation of state in the DFT code (1 atoms): 7 s on 16 vCPUs (AMD EPYC).", "vibrations with the learned potential PET-OMat (108 atoms): 88 s on 16 vCPUs (AMD EPYC).", "search for sites, and vibrations, with the learned potential PET-OMat, 4 runs (88 to 108 atoms): 86 to 285 s each on 16 vCPUs (AMD EPYC).", "r²SCAN relaxation, 14 runs (88 to 108 atoms): 32 to 772 s each on 16 vCPUs (AMD EPYC, Intel Xeon).", "search for the boundary's structure with the learned potential PET-OMat, 3 runs (88 to 100 atoms): 63 to 69 s each on 16 vCPUs (AMD EPYC)."]}